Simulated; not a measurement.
{"series": "Added H atoms in amorphous In–Sn oxides", "what_changes": "Sn's share of the cations, with the O that keeps every cation fully oxidised, and the cells' size and rate of cooling where the members' names differ in them. Size alone can do as much as a cation, since In-rich cells of 60 metal atoms quenched 2 to 3% denser than those of 72. Films of In, Ga and Zn alone, but for In₂O₃ in its smaller cells, were quenched by another version of the learned potential", "about": "These values are gathered from the members' own records, and the series may have further members that aren't given here. A pair of members is compared in the methods that have both. The methods disagree on it if two put it in opposite orders, each by more than any stated margin, and it's otherwise too close to tell if one is within that margin. Signs are counted likewise. A percentage is null where the mean size is within the margin. Agreement between methods doesn't show that they're right.", "quantities": [{"quantity": "the share of sites that aren't at charge +1 with the Fermi level at the conduction edge, before any hop, in %", "methods_and_checks": ["Plane-wave PAW DFT, in periodic amorphous cells of 52 to 72 metal atoms that a learned potential quenched and r²SCAN relaxed. r²SCAN found the structures, and the hybrids are single points there. DD-PBE0 has 1/ε∞ of exact exchange, and HISS is a double range-separated hybrid. \"HSE06, relaxed\" is no single point, but has each structure converged again in HSE06. At each charge DFT relaxed starting structures about the site, and for a full shell that stayed there a learned potential proposed more. The lowest form at the site was taken, which needn't be the lowest in the cell. Where hops were searched, it then settled, step by step, into any lower minimum that it reaches with its electrons kept, either over less than 0.2 eV or, if that minimum is no hop away, by a way no higher than its lowest hop. Values are for the settled form unless they say otherwise. H was searched throughout one sphere, of radius 3.5 Å about an O, so its forms lie at different places. At +1 it's a hydroxyl. At −1 it was searched as H⁻ on metal, and separately as a hydroxyl beside two electrons that metals trap within 4.2 Å of the H, and a level takes the lower of those in each method unless it says otherwise. That second search mostly began by drawing two metals together as the O between them made way, or by making room for a lone pair on any Sn, Sb or Ge. It had no learned potential, hops or settling, so how fast its form arises is unknown, and charge 0 wasn't started from it. A formation energy has the Fermi level at the conduction edge, counts O from ½O₂ and H from ½H₂ at rest, and has Kumagai and Oba's correction for a charge's images. A level (q/q′) is the Fermi level at which those charges tie. Levels are counted from the same method's conduction edge in the perfect cell, with its atoms at rest, so a negative one is in the gap and a positive one in the band. A site that traps nothing in r²SCAN counts as a donor in the hybrids too, in which no search was made. A random sample of defects was repeated, across some tens of amorphous oxides of In or Sn with various other cations. From each method's conduction edge, 136 levels lay on average 0.53 eV higher in r²SCAN than in the RPA with G₀W₀'s edge, and 0.38 higher in HSE06 (20 and 14% of G₀W₀'s gap). DD-PBE0's and HISS's differed from the RPA's by 2 and 4% of it (root mean squares), though their gaps are 19 and 23% wider. None of those was a one-electron level, or that of a hydroxyl's own search. Shallow forms may ionise in a larger cell. Nothing that this method gives for defects in this film has been checked against measurements. Against six measured amorphous oxides with Sn or Mg, HSE06's gaps were on average 31% too narrow, and HISS's and DD-PBE0's 12 and 15% off (root mean squares). What follows is of the same method in oxides of In, Ga and Zn alone. We found no measured thermodynamic level or formation energy of this defect in an amorphous film, so those and their trends with composition are unchecked. r²SCAN and HSE06 make H a shallow donor in crystalline ZnO, In₂O₃ and β-Ga₂O₃, as H or muonium is observed to be, while DD-PBE0 and HISS put its (+1/−1) level 0.3 eV under β-Ga₂O₃'s conduction edge. In dense amorphous InGaZnO₄ each method makes the lowest H⁺ stabler than the lowest H⁻ up to the conduction edge, in all eight cells, and in HSE06 no neutral atom was stable at any of 58 sites, as measured carriers and muons imply. A hydroxyl beside two trapped electrons, which was searched after that check, is stabler than the cell's lowest H⁺ at the edge in one of them in DD-PBE0 and HISS, and in none in r²SCAN or HSE06. With no bar set, H⁻'s filled level there (at the 50 or so sites where it stood out from the valence band) was on average 27% shallower in HSE06 than a measured state that grows with H but may be OH's, and 3 to 6% deeper in HISS and DD-PBE0. Five of hydrogen's harmonic wavenumbers in crystalline ZnO and In₂O₃ were 5.3% from measured ones in r²SCAN (root mean square, with the stretches' anharmonicity taken out), which just misses our bar of 5%. HSE06's gap of amorphous InGaZnO₄ is 21% under measured ones, and DD-PBE0's and HISS's are 8 to 9% over."], "members": [{"member": "In₂O₃, in cells of 150 atoms, cooled at 30 K/ps", "note": "Of 18 sites.", "r²SCAN": 0.0, "HSE06": 0.0, "DD-PBE0": 0.0, "HISS": 0.0}, {"member": "In:Sn = 9:1, in cells of 153 atoms, cooled at 30 K/ps", "note": "Of 18 sites.", "r²SCAN": 0.0, "HSE06": 0.0, "DD-PBE0": 0.0, "HISS": 0.0}, {"member": "In:Sn = 5:1, in cells of 155 atoms, cooled at 30 K/ps", "note": "Of 18 sites.", "r²SCAN": 0.0, "HSE06": 0.0, "DD-PBE0": 0.0, "HISS": 0.0}, {"member": "In:Sn = 1:1, in cells of 154 atoms, cooled at 30 K/ps", "note": "Of 12 sites.", "r²SCAN": 0.0, "HSE06": 0.0, "DD-PBE0": 0.0, "HISS": 8.0}, {"member": "SnO₂, in cells of 156 atoms, cooled at 30 K/ps", "note": "Of 18 sites.", "r²SCAN": 0.0, "HSE06": 0.0, "DD-PBE0": 0.0, "HISS": 0.0}], "agreement": {"margin": 20.0, "all methods": {"on_each_member's_sign": {"agree": 0, "disagree": 0, "too_close_to_tell": 5}, "on_each_pair's_order": {"agree": 0, "disagree": 0, "too_close_to_tell": 10}}, "HSE06 against r²SCAN": {"on_each_member's_sign": {"agree": 0, "disagree": 0, "too_close_to_tell": 5}, "on_each_pair's_order": {"agree": 0, "disagree": 0, "too_close_to_tell": 10}, "mean_difference": 0.0, "mean_absolute_difference_as_percent_of_the_mean_size": null, "mean_absolute_difference_in_changes_between_members_as_percent_of_their_mean_size": null}, "DD-PBE0 against r²SCAN": {"on_each_member's_sign": {"agree": 0, "disagree": 0, "too_close_to_tell": 5}, "on_each_pair's_order": {"agree": 0, "disagree": 0, "too_close_to_tell": 10}, "mean_difference": 0.0, "mean_absolute_difference_as_percent_of_the_mean_size": null, "mean_absolute_difference_in_changes_between_members_as_percent_of_their_mean_size": null}, "HISS against r²SCAN": {"on_each_member's_sign": {"agree": 0, "disagree": 0, "too_close_to_tell": 5}, "on_each_pair's_order": {"agree": 0, "disagree": 0, "too_close_to_tell": 10}, "mean_difference": 1.6, "mean_absolute_difference_as_percent_of_the_mean_size": null, "mean_absolute_difference_in_changes_between_members_as_percent_of_their_mean_size": null}}}, {"quantity": "the mean over sites of the level (+1/−1) from the conduction edge, in eV", "methods_and_checks": ["Plane-wave PAW DFT, in periodic amorphous cells of 52 to 72 metal atoms that a learned potential quenched and r²SCAN relaxed. r²SCAN found the structures, and the hybrids are single points there. DD-PBE0 has 1/ε∞ of exact exchange, and HISS is a double range-separated hybrid. \"HSE06, relaxed\" is no single point, but has each structure converged again in HSE06. At each charge DFT relaxed starting structures about the site, and for a full shell that stayed there a learned potential proposed more. The lowest form at the site was taken, which needn't be the lowest in the cell. Where hops were searched, it then settled, step by step, into any lower minimum that it reaches with its electrons kept, either over less than 0.2 eV or, if that minimum is no hop away, by a way no higher than its lowest hop. Values are for the settled form unless they say otherwise. H was searched throughout one sphere, of radius 3.5 Å about an O, so its forms lie at different places. At +1 it's a hydroxyl. At −1 it was searched as H⁻ on metal, and separately as a hydroxyl beside two electrons that metals trap within 4.2 Å of the H, and a level takes the lower of those in each method unless it says otherwise. That second search mostly began by drawing two metals together as the O between them made way, or by making room for a lone pair on any Sn, Sb or Ge. It had no learned potential, hops or settling, so how fast its form arises is unknown, and charge 0 wasn't started from it. A formation energy has the Fermi level at the conduction edge, counts O from ½O₂ and H from ½H₂ at rest, and has Kumagai and Oba's correction for a charge's images. A level (q/q′) is the Fermi level at which those charges tie. Levels are counted from the same method's conduction edge in the perfect cell, with its atoms at rest, so a negative one is in the gap and a positive one in the band. A site that has no such form, as one that traps nothing, has no value. Two sites of a cell that give the same values, as where they lead to one form, count once. The methods share their sites, so they can agree on a difference that is only the sites' scatter, and the margin is only about one standard error of a difference. A random sample of defects was repeated, across some tens of amorphous oxides of In or Sn with various other cations. From each method's conduction edge, 136 levels lay on average 0.53 eV higher in r²SCAN than in the RPA with G₀W₀'s edge, and 0.38 higher in HSE06 (20 and 14% of G₀W₀'s gap). DD-PBE0's and HISS's differed from the RPA's by 2 and 4% of it (root mean squares), though their gaps are 19 and 23% wider. None of those was a one-electron level, or that of a hydroxyl's own search. Shallow forms may ionise in a larger cell. Nothing that this method gives for defects in this film has been checked against measurements. Against six measured amorphous oxides with Sn or Mg, HSE06's gaps were on average 31% too narrow, and HISS's and DD-PBE0's 12 and 15% off (root mean squares). What follows is of the same method in oxides of In, Ga and Zn alone. We found no measured thermodynamic level or formation energy of this defect in an amorphous film, so those and their trends with composition are unchecked. r²SCAN and HSE06 make H a shallow donor in crystalline ZnO, In₂O₃ and β-Ga₂O₃, as H or muonium is observed to be, while DD-PBE0 and HISS put its (+1/−1) level 0.3 eV under β-Ga₂O₃'s conduction edge. In dense amorphous InGaZnO₄ each method makes the lowest H⁺ stabler than the lowest H⁻ up to the conduction edge, in all eight cells, and in HSE06 no neutral atom was stable at any of 58 sites, as measured carriers and muons imply. A hydroxyl beside two trapped electrons, which was searched after that check, is stabler than the cell's lowest H⁺ at the edge in one of them in DD-PBE0 and HISS, and in none in r²SCAN or HSE06. With no bar set, H⁻'s filled level there (at the 50 or so sites where it stood out from the valence band) was on average 27% shallower in HSE06 than a measured state that grows with H but may be OH's, and 3 to 6% deeper in HISS and DD-PBE0. Five of hydrogen's harmonic wavenumbers in crystalline ZnO and In₂O₃ were 5.3% from measured ones in r²SCAN (root mean square, with the stretches' anharmonicity taken out), which just misses our bar of 5%. HSE06's gap of amorphous InGaZnO₄ is 21% under measured ones, and DD-PBE0's and HISS's are 8 to 9% over."], "members": [{"member": "In₂O₃, in cells of 150 atoms, cooled at 30 K/ps", "note": "Over 15 of 18 sites, with a standard error of about 0.08. At 11 of those 15 sites it rests on a form that is shallow in r²SCAN, with a filled level over the conduction edge or within 0.3 eV of it, and half or more of such forms ionised in a larger cell of an In–Ga–Zn oxide.", "r²SCAN": 1.42, "HSE06": 1.31, "DD-PBE0": 1.05, "HISS": 1.02, "HSE06, relaxed": 1.27}, {"member": "In:Sn = 9:1, in cells of 153 atoms, cooled at 30 K/ps", "note": "Over 16 of 18 sites, with a standard error of about 0.07. At 9 of those 16 sites it rests on a form that is shallow in r²SCAN, with a filled level over the conduction edge or within 0.3 eV of it, and half or more of such forms ionised in a larger cell of an In–Ga–Zn oxide.", "r²SCAN": 1.42, "HSE06": 1.29, "DD-PBE0": 1.02, "HISS": 0.95, "HSE06, relaxed": 1.24}, {"member": "In:Sn = 5:1, in cells of 155 atoms, cooled at 30 K/ps", "note": "Over 18 of 18 sites, with a standard error of about 0.08. At 14 of those 18 sites it rests on a form that is shallow in r²SCAN, with a filled level over the conduction edge or within 0.3 eV of it, and half or more of such forms ionised in a larger cell of an In–Ga–Zn oxide.", "r²SCAN": 1.31, "HSE06": 1.17, "DD-PBE0": 0.89, "HISS": 0.82}, {"member": "In:Sn = 1:1, in cells of 154 atoms, cooled at 30 K/ps", "note": "Over 11 of 12 sites, with a standard error of about 0.06. At 9 of those 11 sites it rests on a form that is shallow in r²SCAN, with a filled level over the conduction edge or within 0.3 eV of it, and half or more of such forms ionised in a larger cell of an In–Ga–Zn oxide.", "r²SCAN": 1.08, "HSE06": 0.93, "DD-PBE0": 0.63, "HISS": 0.63, "HSE06, relaxed": 0.88}, {"member": "SnO₂, in cells of 156 atoms, cooled at 30 K/ps", "note": "Over 16 of 18 sites, with a standard error of about 0.06. At 7 of those 16 sites it rests on a form that is shallow in r²SCAN, with a filled level over the conduction edge or within 0.3 eV of it, and half or more of such forms ionised in a larger cell of an In–Ga–Zn oxide.", "r²SCAN": 0.98, "HSE06": 0.87, "DD-PBE0": 0.53, "HISS": 0.59, "HSE06, relaxed": 0.8}], "agreement": {"margin": 0.11, "all methods": {"on_each_member's_sign": {"agree": 5, "disagree": 0}, "on_each_pair's_order": {"agree": 6, "disagree": 0, "too_close_to_tell": 4}}, "HSE06 against r²SCAN": {"on_each_member's_sign": {"agree": 5, "disagree": 0}, "on_each_pair's_order": {"agree": 6, "disagree": 0, "too_close_to_tell": 4}, "mean_difference": -0.128, "mean_absolute_difference_as_percent_of_the_mean_size": 10.3, "mean_absolute_difference_in_changes_between_members_as_percent_of_their_mean_size": 9.0}, "DD-PBE0 against r²SCAN": {"on_each_member's_sign": {"agree": 5, "disagree": 0}, "on_each_pair's_order": {"agree": 6, "disagree": 0, "too_close_to_tell": 4}, "mean_difference": -0.418, "mean_absolute_difference_as_percent_of_the_mean_size": 33.7, "mean_absolute_difference_in_changes_between_members_as_percent_of_their_mean_size": 17.2}, "HISS against r²SCAN": {"on_each_member's_sign": {"agree": 5, "disagree": 0}, "on_each_pair's_order": {"agree": 6, "disagree": 0, "too_close_to_tell": 4}, "mean_difference": -0.44, "mean_absolute_difference_as_percent_of_the_mean_size": 35.4, "mean_absolute_difference_in_changes_between_members_as_percent_of_their_mean_size": 22.1}, "HSE06, relaxed against r²SCAN": {"on_each_member's_sign": {"agree": 4, "disagree": 0}, "on_each_pair's_order": {"agree": 4, "disagree": 0, "too_close_to_tell": 2}, "mean_difference": -0.177, "mean_absolute_difference_as_percent_of_the_mean_size": 14.5, "mean_absolute_difference_in_changes_between_members_as_percent_of_their_mean_size": 9.0}}}, {"quantity": "the mean over sites of the level (+1/−1) from the conduction edge once each charge has made the most downhill of its lowest few hops, if any, in eV", "methods_and_checks": ["Plane-wave PAW DFT, in periodic amorphous cells of 52 to 72 metal atoms that a learned potential quenched and r²SCAN relaxed. r²SCAN found the structures, and the hybrids are single points there. DD-PBE0 has 1/ε∞ of exact exchange, and HISS is a double range-separated hybrid. \"HSE06, relaxed\" is no single point, but has each structure converged again in HSE06. At each charge DFT relaxed starting structures about the site, and for a full shell that stayed there a learned potential proposed more. The lowest form at the site was taken, which needn't be the lowest in the cell. Where hops were searched, it then settled, step by step, into any lower minimum that it reaches with its electrons kept, either over less than 0.2 eV or, if that minimum is no hop away, by a way no higher than its lowest hop. Values are for the settled form unless they say otherwise. H was searched throughout one sphere, of radius 3.5 Å about an O, so its forms lie at different places. At +1 it's a hydroxyl. At −1 it was searched as H⁻ on metal, and separately as a hydroxyl beside two electrons that metals trap within 4.2 Å of the H, and a level takes the lower of those in each method unless it says otherwise. That second search mostly began by drawing two metals together as the O between them made way, or by making room for a lone pair on any Sn, Sb or Ge. It had no learned potential, hops or settling, so how fast its form arises is unknown, and charge 0 wasn't started from it. A formation energy has the Fermi level at the conduction edge, counts O from ½O₂ and H from ½H₂ at rest, and has Kumagai and Oba's correction for a charge's images. A level (q/q′) is the Fermi level at which those charges tie. Levels are counted from the same method's conduction edge in the perfect cell, with its atoms at rest, so a negative one is in the gap and a positive one in the band. A site that has no such form, as one that traps nothing, has no value. Two sites of a cell that give the same values, as where they lead to one form, count once. The methods share their sites, so they can agree on a difference that is only the sites' scatter, and the margin is only about one standard error of a difference. A random sample of defects was repeated, across some tens of amorphous oxides of In or Sn with various other cations. From each method's conduction edge, 136 levels lay on average 0.53 eV higher in r²SCAN than in the RPA with G₀W₀'s edge, and 0.38 higher in HSE06 (20 and 14% of G₀W₀'s gap). DD-PBE0's and HISS's differed from the RPA's by 2 and 4% of it (root mean squares), though their gaps are 19 and 23% wider. None of those was a one-electron level, or that of a hydroxyl's own search. Shallow forms may ionise in a larger cell. Nothing that this method gives for defects in this film has been checked against measurements. Against six measured amorphous oxides with Sn or Mg, HSE06's gaps were on average 31% too narrow, and HISS's and DD-PBE0's 12 and 15% off (root mean squares). What follows is of the same method in oxides of In, Ga and Zn alone. We found no measured thermodynamic level or formation energy of this defect in an amorphous film, so those and their trends with composition are unchecked. r²SCAN and HSE06 make H a shallow donor in crystalline ZnO, In₂O₃ and β-Ga₂O₃, as H or muonium is observed to be, while DD-PBE0 and HISS put its (+1/−1) level 0.3 eV under β-Ga₂O₃'s conduction edge. In dense amorphous InGaZnO₄ each method makes the lowest H⁺ stabler than the lowest H⁻ up to the conduction edge, in all eight cells, and in HSE06 no neutral atom was stable at any of 58 sites, as measured carriers and muons imply. A hydroxyl beside two trapped electrons, which was searched after that check, is stabler than the cell's lowest H⁺ at the edge in one of them in DD-PBE0 and HISS, and in none in r²SCAN or HSE06. With no bar set, H⁻'s filled level there (at the 50 or so sites where it stood out from the valence band) was on average 27% shallower in HSE06 than a measured state that grows with H but may be OH's, and 3 to 6% deeper in HISS and DD-PBE0. Five of hydrogen's harmonic wavenumbers in crystalline ZnO and In₂O₃ were 5.3% from measured ones in r²SCAN (root mean square, with the stretches' anharmonicity taken out), which just misses our bar of 5%. HSE06's gap of amorphous InGaZnO₄ is 21% under measured ones, and DD-PBE0's and HISS's are 8 to 9% over."], "members": [{"member": "In₂O₃, in cells of 150 atoms, cooled at 30 K/ps", "note": "Over 15 of 18 sites, with a standard error of about 0.08. At 11 of those 15 sites it rests on a form that is shallow in r²SCAN, with a filled level over the conduction edge or within 0.3 eV of it, and half or more of such forms ionised in a larger cell of an In–Ga–Zn oxide.", "r²SCAN": 1.46, "HSE06": 1.35, "DD-PBE0": 1.09, "HISS": 1.05, "HSE06, relaxed": 1.3}, {"member": "In:Sn = 9:1, in cells of 153 atoms, cooled at 30 K/ps", "note": "Over 16 of 18 sites, with a standard error of about 0.07. At 9 of those 16 sites it rests on a form that is shallow in r²SCAN, with a filled level over the conduction edge or within 0.3 eV of it, and half or more of such forms ionised in a larger cell of an In–Ga–Zn oxide.", "r²SCAN": 1.43, "HSE06": 1.29, "DD-PBE0": 1.02, "HISS": 0.95, "HSE06, relaxed": 1.25}, {"member": "In:Sn = 5:1, in cells of 155 atoms, cooled at 30 K/ps", "note": "Over 18 of 18 sites, with a standard error of about 0.08. At 14 of those 18 sites it rests on a form that is shallow in r²SCAN, with a filled level over the conduction edge or within 0.3 eV of it, and half or more of such forms ionised in a larger cell of an In–Ga–Zn oxide.", "r²SCAN": 1.31, "HSE06": 1.17, "DD-PBE0": 0.89, "HISS": 0.82}, {"member": "In:Sn = 1:1, in cells of 154 atoms, cooled at 30 K/ps", "note": "Over 11 of 12 sites, with a standard error of about 0.04. At 9 of those 11 sites it rests on a form that is shallow in r²SCAN, with a filled level over the conduction edge or within 0.3 eV of it, and half or more of such forms ionised in a larger cell of an In–Ga–Zn oxide.", "r²SCAN": 1.12, "HSE06": 0.97, "DD-PBE0": 0.67, "HISS": 0.67, "HSE06, relaxed": 0.93}, {"member": "SnO₂, in cells of 156 atoms, cooled at 30 K/ps", "note": "Over 16 of 18 sites, with a standard error of about 0.07. At 7 of those 16 sites it rests on a form that is shallow in r²SCAN, with a filled level over the conduction edge or within 0.3 eV of it, and half or more of such forms ionised in a larger cell of an In–Ga–Zn oxide.", "r²SCAN": 0.99, "HSE06": 0.88, "DD-PBE0": 0.54, "HISS": 0.6, "HSE06, relaxed": 0.81}], "agreement": {"margin": 0.11, "all methods": {"on_each_member's_sign": {"agree": 5, "disagree": 0}, "on_each_pair's_order": {"agree": 8, "disagree": 0, "too_close_to_tell": 2}}, "HSE06 against r²SCAN": {"on_each_member's_sign": {"agree": 5, "disagree": 0}, "on_each_pair's_order": {"agree": 8, "disagree": 0, "too_close_to_tell": 2}, "mean_difference": -0.13, "mean_absolute_difference_as_percent_of_the_mean_size": 10.3, "mean_absolute_difference_in_changes_between_members_as_percent_of_their_mean_size": 8.8}, "DD-PBE0 against r²SCAN": {"on_each_member's_sign": {"agree": 5, "disagree": 0}, "on_each_pair's_order": {"agree": 9, "disagree": 0, "too_close_to_tell": 1}, "mean_difference": -0.42, "mean_absolute_difference_as_percent_of_the_mean_size": 33.3, "mean_absolute_difference_in_changes_between_members_as_percent_of_their_mean_size": 16.0}, "HISS against r²SCAN": {"on_each_member's_sign": {"agree": 5, "disagree": 0}, "on_each_pair's_order": {"agree": 8, "disagree": 0, "too_close_to_tell": 2}, "mean_difference": -0.444, "mean_absolute_difference_as_percent_of_the_mean_size": 35.2, "mean_absolute_difference_in_changes_between_members_as_percent_of_their_mean_size": 21.6}, "HSE06, relaxed against r²SCAN": {"on_each_member's_sign": {"agree": 4, "disagree": 0}, "on_each_pair's_order": {"agree": 5, "disagree": 0, "too_close_to_tell": 1}, "mean_difference": -0.177, "mean_absolute_difference_as_percent_of_the_mean_size": 14.2, "mean_absolute_difference_in_changes_between_members_as_percent_of_their_mean_size": 5.2}}}, {"quantity": "the mean over sites of the formation energy at charge +1, in eV", "methods_and_checks": ["Plane-wave PAW DFT, in periodic amorphous cells of 52 to 72 metal atoms that a learned potential quenched and r²SCAN relaxed. r²SCAN found the structures, and the hybrids are single points there. DD-PBE0 has 1/ε∞ of exact exchange, and HISS is a double range-separated hybrid. \"HSE06, relaxed\" is no single point, but has each structure converged again in HSE06. At each charge DFT relaxed starting structures about the site, and for a full shell that stayed there a learned potential proposed more. The lowest form at the site was taken, which needn't be the lowest in the cell. Where hops were searched, it then settled, step by step, into any lower minimum that it reaches with its electrons kept, either over less than 0.2 eV or, if that minimum is no hop away, by a way no higher than its lowest hop. Values are for the settled form unless they say otherwise. H was searched throughout one sphere, of radius 3.5 Å about an O, so its forms lie at different places. At +1 it's a hydroxyl. At −1 it was searched as H⁻ on metal, and separately as a hydroxyl beside two electrons that metals trap within 4.2 Å of the H, and a level takes the lower of those in each method unless it says otherwise. That second search mostly began by drawing two metals together as the O between them made way, or by making room for a lone pair on any Sn, Sb or Ge. It had no learned potential, hops or settling, so how fast its form arises is unknown, and charge 0 wasn't started from it. A formation energy has the Fermi level at the conduction edge, counts O from ½O₂ and H from ½H₂ at rest, and has Kumagai and Oba's correction for a charge's images. A level (q/q′) is the Fermi level at which those charges tie. Levels are counted from the same method's conduction edge in the perfect cell, with its atoms at rest, so a negative one is in the gap and a positive one in the band. A site that has no such form, as one that traps nothing, has no value. Two sites of a cell that give the same values, as where they lead to one form, count once. The methods share their sites, so they can agree on a difference that is only the sites' scatter, and the margin is only about one standard error of a difference. A random sample of defects was repeated, across some tens of amorphous oxides of In or Sn with various other cations. From each method's conduction edge, 136 levels lay on average 0.53 eV higher in r²SCAN than in the RPA with G₀W₀'s edge, and 0.38 higher in HSE06 (20 and 14% of G₀W₀'s gap). DD-PBE0's and HISS's differed from the RPA's by 2 and 4% of it (root mean squares), though their gaps are 19 and 23% wider. None of those was a one-electron level, or that of a hydroxyl's own search. Shallow forms may ionise in a larger cell. Nothing that this method gives for defects in this film has been checked against measurements. Against six measured amorphous oxides with Sn or Mg, HSE06's gaps were on average 31% too narrow, and HISS's and DD-PBE0's 12 and 15% off (root mean squares). What follows is of the same method in oxides of In, Ga and Zn alone. We found no measured thermodynamic level or formation energy of this defect in an amorphous film, so those and their trends with composition are unchecked. r²SCAN and HSE06 make H a shallow donor in crystalline ZnO, In₂O₃ and β-Ga₂O₃, as H or muonium is observed to be, while DD-PBE0 and HISS put its (+1/−1) level 0.3 eV under β-Ga₂O₃'s conduction edge. In dense amorphous InGaZnO₄ each method makes the lowest H⁺ stabler than the lowest H⁻ up to the conduction edge, in all eight cells, and in HSE06 no neutral atom was stable at any of 58 sites, as measured carriers and muons imply. A hydroxyl beside two trapped electrons, which was searched after that check, is stabler than the cell's lowest H⁺ at the edge in one of them in DD-PBE0 and HISS, and in none in r²SCAN or HSE06. With no bar set, H⁻'s filled level there (at the 50 or so sites where it stood out from the valence band) was on average 27% shallower in HSE06 than a measured state that grows with H but may be OH's, and 3 to 6% deeper in HISS and DD-PBE0. Five of hydrogen's harmonic wavenumbers in crystalline ZnO and In₂O₃ were 5.3% from measured ones in r²SCAN (root mean square, with the stretches' anharmonicity taken out), which just misses our bar of 5%. HSE06's gap of amorphous InGaZnO₄ is 21% under measured ones, and DD-PBE0's and HISS's are 8 to 9% over."], "members": [{"member": "In₂O₃, in cells of 150 atoms, cooled at 30 K/ps", "note": "Over 17 of 18 sites, with a standard error of about 0.06.", "r²SCAN": -1.44, "HSE06": -1.35, "DD-PBE0": -1.09, "HISS": -1.0, "HSE06, relaxed": -1.32}, {"member": "In:Sn = 9:1, in cells of 153 atoms, cooled at 30 K/ps", "note": "Over 17 of 18 sites, with a standard error of about 0.04.", "r²SCAN": -1.38, "HSE06": -1.26, "DD-PBE0": -0.99, "HISS": -0.9, "HSE06, relaxed": -1.22}, {"member": "In:Sn = 5:1, in cells of 155 atoms, cooled at 30 K/ps", "note": "Over 16 of 18 sites, with a standard error of about 0.06.", "r²SCAN": -1.41, "HSE06": -1.31, "DD-PBE0": -1.04, "HISS": -0.96, "HSE06, relaxed": -1.27}, {"member": "In:Sn = 1:1, in cells of 154 atoms, cooled at 30 K/ps", "note": "Over 12 of 12 sites, with a standard error of about 0.06.", "r²SCAN": -1.47, "HSE06": -1.37, "DD-PBE0": -1.06, "HISS": -1.03, "HSE06, relaxed": -1.31}, {"member": "SnO₂, in cells of 156 atoms, cooled at 30 K/ps", "note": "Over 18 of 18 sites, with a standard error of about 0.07.", "r²SCAN": -1.64, "HSE06": -1.55, "DD-PBE0": -1.22, "HISS": -1.25, "HSE06, relaxed": -1.49}], "agreement": {"margin": 0.1, "all methods": {"on_each_member's_sign": {"agree": 5, "disagree": 0}, "on_each_pair's_order": {"agree": 4, "disagree": 0, "too_close_to_tell": 6}}, "HSE06 against r²SCAN": {"on_each_member's_sign": {"agree": 5, "disagree": 0}, "on_each_pair's_order": {"agree": 4, "disagree": 0, "too_close_to_tell": 6}, "mean_difference": 0.1, "mean_absolute_difference_as_percent_of_the_mean_size": 6.8, "mean_absolute_difference_in_changes_between_members_as_percent_of_their_mean_size": 12.1}, "DD-PBE0 against r²SCAN": {"on_each_member's_sign": {"agree": 5, "disagree": 0}, "on_each_pair's_order": {"agree": 4, "disagree": 0, "too_close_to_tell": 6}, "mean_difference": 0.388, "mean_absolute_difference_as_percent_of_the_mean_size": 26.4, "mean_absolute_difference_in_changes_between_members_as_percent_of_their_mean_size": 31.0}, "HISS against r²SCAN": {"on_each_member's_sign": {"agree": 5, "disagree": 0}, "on_each_pair's_order": {"agree": 4, "disagree": 0, "too_close_to_tell": 6}, "mean_difference": 0.44, "mean_absolute_difference_as_percent_of_the_mean_size": 30.0, "mean_absolute_difference_in_changes_between_members_as_percent_of_their_mean_size": 32.8}, "HSE06, relaxed against r²SCAN": {"on_each_member's_sign": {"agree": 5, "disagree": 0}, "on_each_pair's_order": {"agree": 4, "disagree": 0, "too_close_to_tell": 6}, "mean_difference": 0.146, "mean_absolute_difference_as_percent_of_the_mean_size": 9.9, "mean_absolute_difference_in_changes_between_members_as_percent_of_their_mean_size": 17.2}}}, {"quantity": "the mean over sites of the formation energy at charge −1, in eV", "methods_and_checks": ["Plane-wave PAW DFT, in periodic amorphous cells of 52 to 72 metal atoms that a learned potential quenched and r²SCAN relaxed. r²SCAN found the structures, and the hybrids are single points there. DD-PBE0 has 1/ε∞ of exact exchange, and HISS is a double range-separated hybrid. \"HSE06, relaxed\" is no single point, but has each structure converged again in HSE06. At each charge DFT relaxed starting structures about the site, and for a full shell that stayed there a learned potential proposed more. The lowest form at the site was taken, which needn't be the lowest in the cell. Where hops were searched, it then settled, step by step, into any lower minimum that it reaches with its electrons kept, either over less than 0.2 eV or, if that minimum is no hop away, by a way no higher than its lowest hop. Values are for the settled form unless they say otherwise. H was searched throughout one sphere, of radius 3.5 Å about an O, so its forms lie at different places. At +1 it's a hydroxyl. At −1 it was searched as H⁻ on metal, and separately as a hydroxyl beside two electrons that metals trap within 4.2 Å of the H, and a level takes the lower of those in each method unless it says otherwise. That second search mostly began by drawing two metals together as the O between them made way, or by making room for a lone pair on any Sn, Sb or Ge. It had no learned potential, hops or settling, so how fast its form arises is unknown, and charge 0 wasn't started from it. A formation energy has the Fermi level at the conduction edge, counts O from ½O₂ and H from ½H₂ at rest, and has Kumagai and Oba's correction for a charge's images. A level (q/q′) is the Fermi level at which those charges tie. Levels are counted from the same method's conduction edge in the perfect cell, with its atoms at rest, so a negative one is in the gap and a positive one in the band. A site that has no such form, as one that traps nothing, has no value. Two sites of a cell that give the same values, as where they lead to one form, count once. The methods share their sites, so they can agree on a difference that is only the sites' scatter, and the margin is only about one standard error of a difference. A random sample of defects was repeated, across some tens of amorphous oxides of In or Sn with various other cations. From each method's conduction edge, 136 levels lay on average 0.53 eV higher in r²SCAN than in the RPA with G₀W₀'s edge, and 0.38 higher in HSE06 (20 and 14% of G₀W₀'s gap). DD-PBE0's and HISS's differed from the RPA's by 2 and 4% of it (root mean squares), though their gaps are 19 and 23% wider. None of those was a one-electron level, or that of a hydroxyl's own search. Shallow forms may ionise in a larger cell. Nothing that this method gives for defects in this film has been checked against measurements. Against six measured amorphous oxides with Sn or Mg, HSE06's gaps were on average 31% too narrow, and HISS's and DD-PBE0's 12 and 15% off (root mean squares). What follows is of the same method in oxides of In, Ga and Zn alone. We found no measured thermodynamic level or formation energy of this defect in an amorphous film, so those and their trends with composition are unchecked. r²SCAN and HSE06 make H a shallow donor in crystalline ZnO, In₂O₃ and β-Ga₂O₃, as H or muonium is observed to be, while DD-PBE0 and HISS put its (+1/−1) level 0.3 eV under β-Ga₂O₃'s conduction edge. In dense amorphous InGaZnO₄ each method makes the lowest H⁺ stabler than the lowest H⁻ up to the conduction edge, in all eight cells, and in HSE06 no neutral atom was stable at any of 58 sites, as measured carriers and muons imply. A hydroxyl beside two trapped electrons, which was searched after that check, is stabler than the cell's lowest H⁺ at the edge in one of them in DD-PBE0 and HISS, and in none in r²SCAN or HSE06. With no bar set, H⁻'s filled level there (at the 50 or so sites where it stood out from the valence band) was on average 27% shallower in HSE06 than a measured state that grows with H but may be OH's, and 3 to 6% deeper in HISS and DD-PBE0. Five of hydrogen's harmonic wavenumbers in crystalline ZnO and In₂O₃ were 5.3% from measured ones in r²SCAN (root mean square, with the stretches' anharmonicity taken out), which just misses our bar of 5%. HSE06's gap of amorphous InGaZnO₄ is 21% under measured ones, and DD-PBE0's and HISS's are 8 to 9% over."], "members": [{"member": "In₂O₃, in cells of 150 atoms, cooled at 30 K/ps", "note": "Over 16 of 18 sites, with a standard error of about 0.17. At 11 of those 16 sites it rests on a form that is shallow in r²SCAN, with a filled level over the conduction edge or within 0.3 eV of it, and half or more of such forms ionised in a larger cell of an In–Ga–Zn oxide.", "r²SCAN": 1.44, "HSE06": 1.3, "DD-PBE0": 1.04, "HISS": 1.04, "HSE06, relaxed": 1.24}, {"member": "In:Sn = 9:1, in cells of 153 atoms, cooled at 30 K/ps", "note": "Over 16 of 18 sites, with a standard error of about 0.14. At 9 of those 16 sites it rests on a form that is shallow in r²SCAN, with a filled level over the conduction edge or within 0.3 eV of it, and half or more of such forms ionised in a larger cell of an In–Ga–Zn oxide.", "r²SCAN": 1.46, "HSE06": 1.31, "DD-PBE0": 1.04, "HISS": 0.99, "HSE06, relaxed": 1.26}, {"member": "In:Sn = 5:1, in cells of 155 atoms, cooled at 30 K/ps", "note": "Over 16 of 18 sites, with a standard error of about 0.15. At 13 of those 16 sites it rests on a form that is shallow in r²SCAN, with a filled level over the conduction edge or within 0.3 eV of it, and half or more of such forms ionised in a larger cell of an In–Ga–Zn oxide.", "r²SCAN": 1.28, "HSE06": 1.06, "DD-PBE0": 0.79, "HISS": 0.72, "HSE06, relaxed": 1.01}, {"member": "In:Sn = 1:1, in cells of 154 atoms, cooled at 30 K/ps", "note": "Over 11 of 12 sites, with a standard error of about 0.09. At 9 of those 11 sites it rests on a form that is shallow in r²SCAN, with a filled level over the conduction edge or within 0.3 eV of it, and half or more of such forms ionised in a larger cell of an In–Ga–Zn oxide.", "r²SCAN": 0.7, "HSE06": 0.5, "DD-PBE0": 0.19, "HISS": 0.21, "HSE06, relaxed": 0.45}, {"member": "SnO₂, in cells of 156 atoms, cooled at 30 K/ps", "note": "Over 16 of 18 sites, with a standard error of about 0.11. At 7 of those 16 sites it rests on a form that is shallow in r²SCAN, with a filled level over the conduction edge or within 0.3 eV of it, and half or more of such forms ionised in a larger cell of an In–Ga–Zn oxide.", "r²SCAN": 0.35, "HSE06": 0.2, "DD-PBE0": -0.13, "HISS": -0.05, "HSE06, relaxed": 0.13}], "agreement": {"margin": 0.25, "all methods": {"on_each_member's_sign": {"agree": 3, "disagree": 0, "too_close_to_tell": 2}, "on_each_pair's_order": {"agree": 7, "disagree": 0, "too_close_to_tell": 3}}, "HSE06 against r²SCAN": {"on_each_member's_sign": {"agree": 4, "disagree": 0, "too_close_to_tell": 1}, "on_each_pair's_order": {"agree": 7, "disagree": 0, "too_close_to_tell": 3}, "mean_difference": -0.172, "mean_absolute_difference_as_percent_of_the_mean_size": 16.4, "mean_absolute_difference_in_changes_between_members_as_percent_of_their_mean_size": 7.1}, "DD-PBE0 against r²SCAN": {"on_each_member's_sign": {"agree": 3, "disagree": 0, "too_close_to_tell": 2}, "on_each_pair's_order": {"agree": 7, "disagree": 0, "too_close_to_tell": 3}, "mean_difference": -0.46, "mean_absolute_difference_as_percent_of_the_mean_size": 44.0, "mean_absolute_difference_in_changes_between_members_as_percent_of_their_mean_size": 9.8}, "HISS against r²SCAN": {"on_each_member's_sign": {"agree": 3, "disagree": 0, "too_close_to_tell": 2}, "on_each_pair's_order": {"agree": 7, "disagree": 0, "too_close_to_tell": 3}, "mean_difference": -0.464, "mean_absolute_difference_as_percent_of_the_mean_size": 44.4, "mean_absolute_difference_in_changes_between_members_as_percent_of_their_mean_size": 13.9}, "HSE06, relaxed against r²SCAN": {"on_each_member's_sign": {"agree": 4, "disagree": 0, "too_close_to_tell": 1}, "on_each_pair's_order": {"agree": 7, "disagree": 0, "too_close_to_tell": 3}, "mean_difference": -0.228, "mean_absolute_difference_as_percent_of_the_mean_size": 21.8, "mean_absolute_difference_in_changes_between_members_as_percent_of_their_mean_size": 6.4}}}, {"quantity": "the mean over sites of the highest filled Kohn–Sham level with over 8% on H, where that is near or over the valence edge, at charge −1, from the conduction edge, in eV", "methods_and_checks": ["Plane-wave PAW DFT, in periodic amorphous cells of 52 to 72 metal atoms that a learned potential quenched and r²SCAN relaxed. r²SCAN found the structures, and the hybrids are single points there. DD-PBE0 has 1/ε∞ of exact exchange, and HISS is a double range-separated hybrid. \"HSE06, relaxed\" is no single point, but has each structure converged again in HSE06. At each charge DFT relaxed starting structures about the site, and for a full shell that stayed there a learned potential proposed more. The lowest form at the site was taken, which needn't be the lowest in the cell. Where hops were searched, it then settled, step by step, into any lower minimum that it reaches with its electrons kept, either over less than 0.2 eV or, if that minimum is no hop away, by a way no higher than its lowest hop. Values are for the settled form unless they say otherwise. H was searched throughout one sphere, of radius 3.5 Å about an O, so its forms lie at different places. At +1 it's a hydroxyl. At −1 it was searched as H⁻ on metal, and separately as a hydroxyl beside two electrons that metals trap within 4.2 Å of the H, and a level takes the lower of those in each method unless it says otherwise. That second search mostly began by drawing two metals together as the O between them made way, or by making room for a lone pair on any Sn, Sb or Ge. It had no learned potential, hops or settling, so how fast its form arises is unknown, and charge 0 wasn't started from it. A formation energy has the Fermi level at the conduction edge, counts O from ½O₂ and H from ½H₂ at rest, and has Kumagai and Oba's correction for a charge's images. A level (q/q′) is the Fermi level at which those charges tie. Levels are counted from the same method's conduction edge in the perfect cell, with its atoms at rest, so a negative one is in the gap and a positive one in the band. A site that has no such form, as one that traps nothing, has no value. Two sites of a cell that give the same values, as where they lead to one form, count once. The methods share their sites, so they can agree on a difference that is only the sites' scatter, and the margin is only about one standard error of a difference. A random sample of defects was repeated, across some tens of amorphous oxides of In or Sn with various other cations. From each method's conduction edge, 136 levels lay on average 0.53 eV higher in r²SCAN than in the RPA with G₀W₀'s edge, and 0.38 higher in HSE06 (20 and 14% of G₀W₀'s gap). DD-PBE0's and HISS's differed from the RPA's by 2 and 4% of it (root mean squares), though their gaps are 19 and 23% wider. None of those was a one-electron level, or that of a hydroxyl's own search. Shallow forms may ionise in a larger cell. Nothing that this method gives for defects in this film has been checked against measurements. Against six measured amorphous oxides with Sn or Mg, HSE06's gaps were on average 31% too narrow, and HISS's and DD-PBE0's 12 and 15% off (root mean squares). What follows is of the same method in oxides of In, Ga and Zn alone. We found no measured thermodynamic level or formation energy of this defect in an amorphous film, so those and their trends with composition are unchecked. r²SCAN and HSE06 make H a shallow donor in crystalline ZnO, In₂O₃ and β-Ga₂O₃, as H or muonium is observed to be, while DD-PBE0 and HISS put its (+1/−1) level 0.3 eV under β-Ga₂O₃'s conduction edge. In dense amorphous InGaZnO₄ each method makes the lowest H⁺ stabler than the lowest H⁻ up to the conduction edge, in all eight cells, and in HSE06 no neutral atom was stable at any of 58 sites, as measured carriers and muons imply. A hydroxyl beside two trapped electrons, which was searched after that check, is stabler than the cell's lowest H⁺ at the edge in one of them in DD-PBE0 and HISS, and in none in r²SCAN or HSE06. With no bar set, H⁻'s filled level there (at the 50 or so sites where it stood out from the valence band) was on average 27% shallower in HSE06 than a measured state that grows with H but may be OH's, and 3 to 6% deeper in HISS and DD-PBE0. Five of hydrogen's harmonic wavenumbers in crystalline ZnO and In₂O₃ were 5.3% from measured ones in r²SCAN (root mean square, with the stretches' anharmonicity taken out), which just misses our bar of 5%. HSE06's gap of amorphous InGaZnO₄ is 21% under measured ones, and DD-PBE0's and HISS's are 8 to 9% over."], "members": [{"member": "In₂O₃, in cells of 150 atoms, cooled at 30 K/ps", "note": "Over 16 of 18 sites, with a standard error of about 0.05. It leaves out any site whose level is buried in the valence band in one of these methods, and so may be too shallow.", "HSE06": -1.42, "DD-PBE0": -2.0, "HISS": -2.21, "HSE06, relaxed": -1.49}, {"member": "In:Sn = 9:1, in cells of 153 atoms, cooled at 30 K/ps", "note": "Over 11 of 18 sites, with a standard error of about 0.07. It leaves out any site whose level is buried in the valence band in one of these methods, and so may be too shallow.", "r²SCAN": -0.69, "HSE06": -1.46, "DD-PBE0": -2.07, "HISS": -2.27, "HSE06, relaxed": -1.52}, {"member": "In:Sn = 5:1, in cells of 155 atoms, cooled at 30 K/ps", "note": "Over 15 of 18 sites, with a standard error of about 0.06. It leaves out any site whose level is buried in the valence band in one of these methods, and so may be too shallow.", "r²SCAN": -0.69, "HSE06": -1.46, "DD-PBE0": -2.07, "HISS": -2.27, "HSE06, relaxed": -1.54}, {"member": "In:Sn = 1:1, in cells of 154 atoms, cooled at 30 K/ps", "note": "Over 11 of 12 sites, with a standard error of about 0.08. It leaves out any site whose level is buried in the valence band in one of these methods, and so may be too shallow.", "r²SCAN": -0.88, "HSE06": -1.68, "DD-PBE0": -2.38, "HISS": -2.51, "HSE06, relaxed": -1.76}, {"member": "SnO₂, in cells of 156 atoms, cooled at 30 K/ps", "note": "Over 13 of 18 sites, with a standard error of about 0.10. It leaves out any site whose level is buried in the valence band in one of these methods, and so may be too shallow.", "HSE06": -1.52, "DD-PBE0": -2.29, "HISS": -2.33}], "agreement": {"margin": 0.14, "all methods": {"on_each_member's_sign": {"agree": 5, "disagree": 0}, "on_each_pair's_order": {"agree": 3, "disagree": 0, "too_close_to_tell": 7}}, "DD-PBE0 against HSE06": {"on_each_member's_sign": {"agree": 5, "disagree": 0}, "on_each_pair's_order": {"agree": 3, "disagree": 0, "too_close_to_tell": 7}, "mean_difference": -0.654, "mean_absolute_difference_as_percent_of_the_mean_size": 43.4, "mean_absolute_difference_in_changes_between_members_as_percent_of_their_mean_size": null}, "HISS against HSE06": {"on_each_member's_sign": {"agree": 5, "disagree": 0}, "on_each_pair's_order": {"agree": 4, "disagree": 0, "too_close_to_tell": 6}, "mean_difference": -0.81, "mean_absolute_difference_as_percent_of_the_mean_size": 53.7, "mean_absolute_difference_in_changes_between_members_as_percent_of_their_mean_size": null}, "HSE06, relaxed against HSE06": {"on_each_member's_sign": {"agree": 4, "disagree": 0}, "on_each_pair's_order": {"agree": 3, "disagree": 0, "too_close_to_tell": 3}, "mean_difference": -0.0725, "mean_absolute_difference_as_percent_of_the_mean_size": 4.8, "mean_absolute_difference_in_changes_between_members_as_percent_of_their_mean_size": null}, "r²SCAN against HSE06": {"on_each_member's_sign": {"agree": 3, "disagree": 0}, "on_each_pair's_order": {"agree": 2, "disagree": 0, "too_close_to_tell": 1}, "mean_difference": 0.78, "mean_absolute_difference_as_percent_of_the_mean_size": 50.9, "mean_absolute_difference_in_changes_between_members_as_percent_of_their_mean_size": 13.6}}}, {"quantity": "the mean over sites of the trapped electrons' Kohn–Sham level, where it's the highest filled one, at charge −1, from the conduction edge, in eV", "methods_and_checks": ["Plane-wave PAW DFT, in periodic amorphous cells of 52 to 72 metal atoms that a learned potential quenched and r²SCAN relaxed. r²SCAN found the structures, and the hybrids are single points there. DD-PBE0 has 1/ε∞ of exact exchange, and HISS is a double range-separated hybrid. \"HSE06, relaxed\" is no single point, but has each structure converged again in HSE06. At each charge DFT relaxed starting structures about the site, and for a full shell that stayed there a learned potential proposed more. The lowest form at the site was taken, which needn't be the lowest in the cell. Where hops were searched, it then settled, step by step, into any lower minimum that it reaches with its electrons kept, either over less than 0.2 eV or, if that minimum is no hop away, by a way no higher than its lowest hop. Values are for the settled form unless they say otherwise. H was searched throughout one sphere, of radius 3.5 Å about an O, so its forms lie at different places. At +1 it's a hydroxyl. At −1 it was searched as H⁻ on metal, and separately as a hydroxyl beside two electrons that metals trap within 4.2 Å of the H, and a level takes the lower of those in each method unless it says otherwise. That second search mostly began by drawing two metals together as the O between them made way, or by making room for a lone pair on any Sn, Sb or Ge. It had no learned potential, hops or settling, so how fast its form arises is unknown, and charge 0 wasn't started from it. A formation energy has the Fermi level at the conduction edge, counts O from ½O₂ and H from ½H₂ at rest, and has Kumagai and Oba's correction for a charge's images. A level (q/q′) is the Fermi level at which those charges tie. Levels are counted from the same method's conduction edge in the perfect cell, with its atoms at rest, so a negative one is in the gap and a positive one in the band. A site that has no such form, as one that traps nothing, has no value. Two sites of a cell that give the same values, as where they lead to one form, count once. The methods share their sites, so they can agree on a difference that is only the sites' scatter, and the margin is only about one standard error of a difference. A random sample of defects was repeated, across some tens of amorphous oxides of In or Sn with various other cations. From each method's conduction edge, 136 levels lay on average 0.53 eV higher in r²SCAN than in the RPA with G₀W₀'s edge, and 0.38 higher in HSE06 (20 and 14% of G₀W₀'s gap). DD-PBE0's and HISS's differed from the RPA's by 2 and 4% of it (root mean squares), though their gaps are 19 and 23% wider. None of those was a one-electron level, or that of a hydroxyl's own search. Shallow forms may ionise in a larger cell. Nothing that this method gives for defects in this film has been checked against measurements. Against six measured amorphous oxides with Sn or Mg, HSE06's gaps were on average 31% too narrow, and HISS's and DD-PBE0's 12 and 15% off (root mean squares). What follows is of the same method in oxides of In, Ga and Zn alone. We found no measured thermodynamic level or formation energy of this defect in an amorphous film, so those and their trends with composition are unchecked. r²SCAN and HSE06 make H a shallow donor in crystalline ZnO, In₂O₃ and β-Ga₂O₃, as H or muonium is observed to be, while DD-PBE0 and HISS put its (+1/−1) level 0.3 eV under β-Ga₂O₃'s conduction edge. In dense amorphous InGaZnO₄ each method makes the lowest H⁺ stabler than the lowest H⁻ up to the conduction edge, in all eight cells, and in HSE06 no neutral atom was stable at any of 58 sites, as measured carriers and muons imply. A hydroxyl beside two trapped electrons, which was searched after that check, is stabler than the cell's lowest H⁺ at the edge in one of them in DD-PBE0 and HISS, and in none in r²SCAN or HSE06. With no bar set, H⁻'s filled level there (at the 50 or so sites where it stood out from the valence band) was on average 27% shallower in HSE06 than a measured state that grows with H but may be OH's, and 3 to 6% deeper in HISS and DD-PBE0. Five of hydrogen's harmonic wavenumbers in crystalline ZnO and In₂O₃ were 5.3% from measured ones in r²SCAN (root mean square, with the stretches' anharmonicity taken out), which just misses our bar of 5%. HSE06's gap of amorphous InGaZnO₄ is 21% under measured ones, and DD-PBE0's and HISS's are 8 to 9% over."], "members": [{"member": "In₂O₃, in cells of 150 atoms, cooled at 30 K/ps", "note": "Over 16 of 18 sites, with a standard error of about 0.07. It leaves out any site whose level is buried in the valence band in one of these methods, and so may be too shallow. At 15 of those 16 sites it rests on a form that is shallow in r²SCAN, with a filled level over the conduction edge or within 0.3 eV of it, and half or more of such forms ionised in a larger cell of an In–Ga–Zn oxide.", "r²SCAN": 0.03, "HSE06": -0.4, "DD-PBE0": -0.96, "HISS": -0.86, "HSE06, relaxed": -0.57}, {"member": "In:Sn = 9:1, in cells of 153 atoms, cooled at 30 K/ps", "note": "Over 16 of 18 sites, with a standard error of about 0.11. It leaves out any site whose level is buried in the valence band in one of these methods, and so may be too shallow. At 12 of those 16 sites it rests on a form that is shallow in r²SCAN, with a filled level over the conduction edge or within 0.3 eV of it, and half or more of such forms ionised in a larger cell of an In–Ga–Zn oxide.", "r²SCAN": -0.06, "HSE06": -0.52, "DD-PBE0": -1.11, "HISS": -1.0, "HSE06, relaxed": -0.72}, {"member": "In:Sn = 5:1, in cells of 155 atoms, cooled at 30 K/ps", "note": "Over 16 of 18 sites, with a standard error of about 0.07. It leaves out any site whose level is buried in the valence band in one of these methods, and so may be too shallow. At 14 of those 16 sites it rests on a form that is shallow in r²SCAN, with a filled level over the conduction edge or within 0.3 eV of it, and half or more of such forms ionised in a larger cell of an In–Ga–Zn oxide.", "r²SCAN": -0.15, "HSE06": -0.66, "DD-PBE0": -1.25, "HISS": -1.19, "HSE06, relaxed": -0.8}, {"member": "In:Sn = 1:1, in cells of 154 atoms, cooled at 30 K/ps", "note": "Over 11 of 12 sites, with a standard error of about 0.08. It leaves out any site whose level is buried in the valence band in one of these methods, and so may be too shallow. At 9 of those 11 sites it rests on a form that is shallow in r²SCAN, with a filled level over the conduction edge or within 0.3 eV of it, and half or more of such forms ionised in a larger cell of an In–Ga–Zn oxide.", "r²SCAN": -0.09, "HSE06": -0.6, "DD-PBE0": -1.26, "HISS": -1.11, "HSE06, relaxed": -0.77}, {"member": "SnO₂, in cells of 156 atoms, cooled at 30 K/ps", "note": "Over 16 of 18 sites, with a standard error of about 0.13. It leaves out any site whose level is buried in the valence band in one of these methods, and so may be too shallow. At 7 of those 16 sites it rests on a form that is shallow in r²SCAN, with a filled level over the conduction edge or within 0.3 eV of it, and half or more of such forms ionised in a larger cell of an In–Ga–Zn oxide.", "HSE06": -0.95, "DD-PBE0": -1.67, "HISS": -1.49, "HSE06, relaxed": -1.09}], "agreement": {"margin": 0.18, "all methods": {"on_each_member's_sign": {"agree": 1, "disagree": 0, "too_close_to_tell": 4}, "on_each_pair's_order": {"agree": 4, "disagree": 0, "too_close_to_tell": 6}}, "DD-PBE0 against HSE06": {"on_each_member's_sign": {"agree": 5, "disagree": 0}, "on_each_pair's_order": {"agree": 6, "disagree": 0, "too_close_to_tell": 4}, "mean_difference": -0.624, "mean_absolute_difference_as_percent_of_the_mean_size": 99.7, "mean_absolute_difference_in_changes_between_members_as_percent_of_their_mean_size": 31.5}, "HISS against HSE06": {"on_each_member's_sign": {"agree": 5, "disagree": 0}, "on_each_pair's_order": {"agree": 6, "disagree": 0, "too_close_to_tell": 4}, "mean_difference": -0.504, "mean_absolute_difference_as_percent_of_the_mean_size": 80.5, "mean_absolute_difference_in_changes_between_members_as_percent_of_their_mean_size": 16.9}, "HSE06, relaxed against HSE06": {"on_each_member's_sign": {"agree": 5, "disagree": 0}, "on_each_pair's_order": {"agree": 6, "disagree": 0, "too_close_to_tell": 4}, "mean_difference": -0.164, "mean_absolute_difference_as_percent_of_the_mean_size": 26.2, "mean_absolute_difference_in_changes_between_members_as_percent_of_their_mean_size": 12.1}, "r²SCAN against HSE06": {"on_each_member's_sign": {"agree": 0, "disagree": 0, "too_close_to_tell": 4}, "on_each_pair's_order": {"agree": 0, "disagree": 0, "too_close_to_tell": 6}, "mean_difference": 0.478, "mean_absolute_difference_as_percent_of_the_mean_size": 87.6, "mean_absolute_difference_in_changes_between_members_as_percent_of_their_mean_size": null}}}, {"quantity": "the mean over sites of the level (+1/−1) from the conduction edge with H⁻ alone at −1, in eV", "methods_and_checks": ["Plane-wave PAW DFT, in periodic amorphous cells of 52 to 72 metal atoms that a learned potential quenched and r²SCAN relaxed. r²SCAN found the structures, and the hybrids are single points there. DD-PBE0 has 1/ε∞ of exact exchange, and HISS is a double range-separated hybrid. \"HSE06, relaxed\" is no single point, but has each structure converged again in HSE06. At each charge DFT relaxed starting structures about the site, and for a full shell that stayed there a learned potential proposed more. The lowest form at the site was taken, which needn't be the lowest in the cell. Where hops were searched, it then settled, step by step, into any lower minimum that it reaches with its electrons kept, either over less than 0.2 eV or, if that minimum is no hop away, by a way no higher than its lowest hop. Values are for the settled form unless they say otherwise. H was searched throughout one sphere, of radius 3.5 Å about an O, so its forms lie at different places. At +1 it's a hydroxyl. At −1 it was searched as H⁻ on metal, and separately as a hydroxyl beside two electrons that metals trap within 4.2 Å of the H, and a level takes the lower of those in each method unless it says otherwise. That second search mostly began by drawing two metals together as the O between them made way, or by making room for a lone pair on any Sn, Sb or Ge. It had no learned potential, hops or settling, so how fast its form arises is unknown, and charge 0 wasn't started from it. A formation energy has the Fermi level at the conduction edge, counts O from ½O₂ and H from ½H₂ at rest, and has Kumagai and Oba's correction for a charge's images. A level (q/q′) is the Fermi level at which those charges tie. Levels are counted from the same method's conduction edge in the perfect cell, with its atoms at rest, so a negative one is in the gap and a positive one in the band. A site that has no such form, as one that traps nothing, has no value. Two sites of a cell that give the same values, as where they lead to one form, count once. The methods share their sites, so they can agree on a difference that is only the sites' scatter, and the margin is only about one standard error of a difference. A random sample of defects was repeated, across some tens of amorphous oxides of In or Sn with various other cations. From each method's conduction edge, 136 levels lay on average 0.53 eV higher in r²SCAN than in the RPA with G₀W₀'s edge, and 0.38 higher in HSE06 (20 and 14% of G₀W₀'s gap). DD-PBE0's and HISS's differed from the RPA's by 2 and 4% of it (root mean squares), though their gaps are 19 and 23% wider. None of those was a one-electron level, or that of a hydroxyl's own search. Shallow forms may ionise in a larger cell. Nothing that this method gives for defects in this film has been checked against measurements. Against six measured amorphous oxides with Sn or Mg, HSE06's gaps were on average 31% too narrow, and HISS's and DD-PBE0's 12 and 15% off (root mean squares). What follows is of the same method in oxides of In, Ga and Zn alone. We found no measured thermodynamic level or formation energy of this defect in an amorphous film, so those and their trends with composition are unchecked. r²SCAN and HSE06 make H a shallow donor in crystalline ZnO, In₂O₃ and β-Ga₂O₃, as H or muonium is observed to be, while DD-PBE0 and HISS put its (+1/−1) level 0.3 eV under β-Ga₂O₃'s conduction edge. In dense amorphous InGaZnO₄ each method makes the lowest H⁺ stabler than the lowest H⁻ up to the conduction edge, in all eight cells, and in HSE06 no neutral atom was stable at any of 58 sites, as measured carriers and muons imply. A hydroxyl beside two trapped electrons, which was searched after that check, is stabler than the cell's lowest H⁺ at the edge in one of them in DD-PBE0 and HISS, and in none in r²SCAN or HSE06. With no bar set, H⁻'s filled level there (at the 50 or so sites where it stood out from the valence band) was on average 27% shallower in HSE06 than a measured state that grows with H but may be OH's, and 3 to 6% deeper in HISS and DD-PBE0. Five of hydrogen's harmonic wavenumbers in crystalline ZnO and In₂O₃ were 5.3% from measured ones in r²SCAN (root mean square, with the stretches' anharmonicity taken out), which just misses our bar of 5%. HSE06's gap of amorphous InGaZnO₄ is 21% under measured ones, and DD-PBE0's and HISS's are 8 to 9% over."], "members": [{"member": "In₂O₃, in cells of 150 atoms, cooled at 30 K/ps", "note": "Over 16 of 18 sites, with a standard error of about 0.05.", "r²SCAN": 1.66, "HSE06": 1.56, "DD-PBE0": 1.3, "HISS": 1.18, "HSE06, relaxed": 1.52}, {"member": "In:Sn = 9:1, in cells of 153 atoms, cooled at 30 K/ps", "note": "Over 18 of 18 sites, with a standard error of about 0.04.", "r²SCAN": 1.6, "HSE06": 1.49, "DD-PBE0": 1.22, "HISS": 1.09}, {"member": "In:Sn = 5:1, in cells of 155 atoms, cooled at 30 K/ps", "note": "Over 16 of 18 sites, with a standard error of about 0.06.", "r²SCAN": 1.62, "HSE06": 1.49, "DD-PBE0": 1.22, "HISS": 1.07, "HSE06, relaxed": 1.45}, {"member": "In:Sn = 1:1, in cells of 154 atoms, cooled at 30 K/ps", "note": "Over 11 of 12 sites, with a standard error of about 0.05.", "r²SCAN": 1.66, "HSE06": 1.55, "DD-PBE0": 1.24, "HISS": 1.17, "HSE06, relaxed": 1.49}, {"member": "SnO₂, in cells of 156 atoms, cooled at 30 K/ps", "note": "Over 15 of 18 sites, with a standard error of about 0.08.", "r²SCAN": 1.65, "HSE06": 1.56, "DD-PBE0": 1.22, "HISS": 1.22, "HSE06, relaxed": 1.5}], "agreement": {"margin": 0.11, "all methods": {"on_each_member's_sign": {"agree": 5, "disagree": 0}, "on_each_pair's_order": {"agree": 0, "disagree": 0, "too_close_to_tell": 10}}, "HSE06 against r²SCAN": {"on_each_member's_sign": {"agree": 5, "disagree": 0}, "on_each_pair's_order": {"agree": 0, "disagree": 0, "too_close_to_tell": 10}, "mean_difference": -0.108, "mean_absolute_difference_as_percent_of_the_mean_size": 6.6, "mean_absolute_difference_in_changes_between_members_as_percent_of_their_mean_size": null}, "DD-PBE0 against r²SCAN": {"on_each_member's_sign": {"agree": 5, "disagree": 0}, "on_each_pair's_order": {"agree": 0, "disagree": 0, "too_close_to_tell": 10}, "mean_difference": -0.398, "mean_absolute_difference_as_percent_of_the_mean_size": 24.3, "mean_absolute_difference_in_changes_between_members_as_percent_of_their_mean_size": null}, "HISS against r²SCAN": {"on_each_member's_sign": {"agree": 5, "disagree": 0}, "on_each_pair's_order": {"agree": 0, "disagree": 0, "too_close_to_tell": 10}, "mean_difference": -0.492, "mean_absolute_difference_as_percent_of_the_mean_size": 30.0, "mean_absolute_difference_in_changes_between_members_as_percent_of_their_mean_size": null}, "HSE06, relaxed against r²SCAN": {"on_each_member's_sign": {"agree": 4, "disagree": 0}, "on_each_pair's_order": {"agree": 0, "disagree": 0, "too_close_to_tell": 6}, "mean_difference": -0.157, "mean_absolute_difference_as_percent_of_the_mean_size": 9.6, "mean_absolute_difference_in_changes_between_members_as_percent_of_their_mean_size": null}}}, {"quantity": "the mean over sites of the formation energy at charge −1 with H⁻ alone, in eV", "methods_and_checks": ["Plane-wave PAW DFT, in periodic amorphous cells of 52 to 72 metal atoms that a learned potential quenched and r²SCAN relaxed. r²SCAN found the structures, and the hybrids are single points there. DD-PBE0 has 1/ε∞ of exact exchange, and HISS is a double range-separated hybrid. \"HSE06, relaxed\" is no single point, but has each structure converged again in HSE06. At each charge DFT relaxed starting structures about the site, and for a full shell that stayed there a learned potential proposed more. The lowest form at the site was taken, which needn't be the lowest in the cell. Where hops were searched, it then settled, step by step, into any lower minimum that it reaches with its electrons kept, either over less than 0.2 eV or, if that minimum is no hop away, by a way no higher than its lowest hop. Values are for the settled form unless they say otherwise. H was searched throughout one sphere, of radius 3.5 Å about an O, so its forms lie at different places. At +1 it's a hydroxyl. At −1 it was searched as H⁻ on metal, and separately as a hydroxyl beside two electrons that metals trap within 4.2 Å of the H, and a level takes the lower of those in each method unless it says otherwise. That second search mostly began by drawing two metals together as the O between them made way, or by making room for a lone pair on any Sn, Sb or Ge. It had no learned potential, hops or settling, so how fast its form arises is unknown, and charge 0 wasn't started from it. A formation energy has the Fermi level at the conduction edge, counts O from ½O₂ and H from ½H₂ at rest, and has Kumagai and Oba's correction for a charge's images. A level (q/q′) is the Fermi level at which those charges tie. Levels are counted from the same method's conduction edge in the perfect cell, with its atoms at rest, so a negative one is in the gap and a positive one in the band. A site that has no such form, as one that traps nothing, has no value. Two sites of a cell that give the same values, as where they lead to one form, count once. The methods share their sites, so they can agree on a difference that is only the sites' scatter, and the margin is only about one standard error of a difference. A random sample of defects was repeated, across some tens of amorphous oxides of In or Sn with various other cations. From each method's conduction edge, 136 levels lay on average 0.53 eV higher in r²SCAN than in the RPA with G₀W₀'s edge, and 0.38 higher in HSE06 (20 and 14% of G₀W₀'s gap). DD-PBE0's and HISS's differed from the RPA's by 2 and 4% of it (root mean squares), though their gaps are 19 and 23% wider. None of those was a one-electron level, or that of a hydroxyl's own search. Shallow forms may ionise in a larger cell. Nothing that this method gives for defects in this film has been checked against measurements. Against six measured amorphous oxides with Sn or Mg, HSE06's gaps were on average 31% too narrow, and HISS's and DD-PBE0's 12 and 15% off (root mean squares). What follows is of the same method in oxides of In, Ga and Zn alone. We found no measured thermodynamic level or formation energy of this defect in an amorphous film, so those and their trends with composition are unchecked. r²SCAN and HSE06 make H a shallow donor in crystalline ZnO, In₂O₃ and β-Ga₂O₃, as H or muonium is observed to be, while DD-PBE0 and HISS put its (+1/−1) level 0.3 eV under β-Ga₂O₃'s conduction edge. In dense amorphous InGaZnO₄ each method makes the lowest H⁺ stabler than the lowest H⁻ up to the conduction edge, in all eight cells, and in HSE06 no neutral atom was stable at any of 58 sites, as measured carriers and muons imply. A hydroxyl beside two trapped electrons, which was searched after that check, is stabler than the cell's lowest H⁺ at the edge in one of them in DD-PBE0 and HISS, and in none in r²SCAN or HSE06. With no bar set, H⁻'s filled level there (at the 50 or so sites where it stood out from the valence band) was on average 27% shallower in HSE06 than a measured state that grows with H but may be OH's, and 3 to 6% deeper in HISS and DD-PBE0. Five of hydrogen's harmonic wavenumbers in crystalline ZnO and In₂O₃ were 5.3% from measured ones in r²SCAN (root mean square, with the stretches' anharmonicity taken out), which just misses our bar of 5%. HSE06's gap of amorphous InGaZnO₄ is 21% under measured ones, and DD-PBE0's and HISS's are 8 to 9% over."], "members": [{"member": "In₂O₃, in cells of 150 atoms, cooled at 30 K/ps", "note": "Over 17 of 18 sites, with a standard error of about 0.09.", "r²SCAN": 1.9, "HSE06": 1.79, "DD-PBE0": 1.53, "HISS": 1.38, "HSE06, relaxed": 1.75}, {"member": "In:Sn = 9:1, in cells of 153 atoms, cooled at 30 K/ps", "note": "Over 15 of 18 sites, with a standard error of about 0.08.", "r²SCAN": 1.84, "HSE06": 1.75, "DD-PBE0": 1.47, "HISS": 1.32, "HSE06, relaxed": 1.7}, {"member": "In:Sn = 5:1, in cells of 155 atoms, cooled at 30 K/ps", "note": "Over 18 of 18 sites, with a standard error of about 0.10.", "r²SCAN": 1.79, "HSE06": 1.63, "DD-PBE0": 1.36, "HISS": 1.16, "HSE06, relaxed": 1.59}, {"member": "In:Sn = 1:1, in cells of 154 atoms, cooled at 30 K/ps", "note": "Over 11 of 12 sites, with a standard error of about 0.09.", "r²SCAN": 1.86, "HSE06": 1.73, "DD-PBE0": 1.41, "HISS": 1.31, "HSE06, relaxed": 1.67}, {"member": "SnO₂, in cells of 156 atoms, cooled at 30 K/ps", "note": "Over 15 of 18 sites, with a standard error of about 0.15.", "r²SCAN": 1.69, "HSE06": 1.6, "DD-PBE0": 1.25, "HISS": 1.21, "HSE06, relaxed": 1.54}], "agreement": {"margin": 0.22, "all methods": {"on_each_member's_sign": {"agree": 5, "disagree": 0}, "on_each_pair's_order": {"agree": 0, "disagree": 0, "too_close_to_tell": 10}}, "HSE06 against r²SCAN": {"on_each_member's_sign": {"agree": 5, "disagree": 0}, "on_each_pair's_order": {"agree": 0, "disagree": 0, "too_close_to_tell": 10}, "mean_difference": -0.116, "mean_absolute_difference_as_percent_of_the_mean_size": 6.4, "mean_absolute_difference_in_changes_between_members_as_percent_of_their_mean_size": null}, "DD-PBE0 against r²SCAN": {"on_each_member's_sign": {"agree": 5, "disagree": 0}, "on_each_pair's_order": {"agree": 0, "disagree": 0, "too_close_to_tell": 10}, "mean_difference": -0.412, "mean_absolute_difference_as_percent_of_the_mean_size": 22.7, "mean_absolute_difference_in_changes_between_members_as_percent_of_their_mean_size": null}, "HISS against r²SCAN": {"on_each_member's_sign": {"agree": 5, "disagree": 0}, "on_each_pair's_order": {"agree": 0, "disagree": 0, "too_close_to_tell": 10}, "mean_difference": -0.54, "mean_absolute_difference_as_percent_of_the_mean_size": 29.7, "mean_absolute_difference_in_changes_between_members_as_percent_of_their_mean_size": null}, "HSE06, relaxed against r²SCAN": {"on_each_member's_sign": {"agree": 5, "disagree": 0}, "on_each_pair's_order": {"agree": 0, "disagree": 0, "too_close_to_tell": 10}, "mean_difference": -0.166, "mean_absolute_difference_as_percent_of_the_mean_size": 9.1, "mean_absolute_difference_in_changes_between_members_as_percent_of_their_mean_size": null}}}, {"quantity": "the mean over sites of the energy at charge −1 of the hydroxyl beside trapped electrons, over H⁻'s, in eV", "methods_and_checks": ["Plane-wave PAW DFT, in periodic amorphous cells of 52 to 72 metal atoms that a learned potential quenched and r²SCAN relaxed. r²SCAN found the structures, and the hybrids are single points there. DD-PBE0 has 1/ε∞ of exact exchange, and HISS is a double range-separated hybrid. \"HSE06, relaxed\" is no single point, but has each structure converged again in HSE06. At each charge DFT relaxed starting structures about the site, and for a full shell that stayed there a learned potential proposed more. The lowest form at the site was taken, which needn't be the lowest in the cell. Where hops were searched, it then settled, step by step, into any lower minimum that it reaches with its electrons kept, either over less than 0.2 eV or, if that minimum is no hop away, by a way no higher than its lowest hop. Values are for the settled form unless they say otherwise. H was searched throughout one sphere, of radius 3.5 Å about an O, so its forms lie at different places. At +1 it's a hydroxyl. At −1 it was searched as H⁻ on metal, and separately as a hydroxyl beside two electrons that metals trap within 4.2 Å of the H, and a level takes the lower of those in each method unless it says otherwise. That second search mostly began by drawing two metals together as the O between them made way, or by making room for a lone pair on any Sn, Sb or Ge. It had no learned potential, hops or settling, so how fast its form arises is unknown, and charge 0 wasn't started from it. A formation energy has the Fermi level at the conduction edge, counts O from ½O₂ and H from ½H₂ at rest, and has Kumagai and Oba's correction for a charge's images. A level (q/q′) is the Fermi level at which those charges tie. Levels are counted from the same method's conduction edge in the perfect cell, with its atoms at rest, so a negative one is in the gap and a positive one in the band. A site that has no such form, as one that traps nothing, has no value. Two sites of a cell that give the same values, as where they lead to one form, count once. The methods share their sites, so they can agree on a difference that is only the sites' scatter, and the margin is only about one standard error of a difference. A random sample of defects was repeated, across some tens of amorphous oxides of In or Sn with various other cations. From each method's conduction edge, 136 levels lay on average 0.53 eV higher in r²SCAN than in the RPA with G₀W₀'s edge, and 0.38 higher in HSE06 (20 and 14% of G₀W₀'s gap). DD-PBE0's and HISS's differed from the RPA's by 2 and 4% of it (root mean squares), though their gaps are 19 and 23% wider. None of those was a one-electron level, or that of a hydroxyl's own search. Shallow forms may ionise in a larger cell. Nothing that this method gives for defects in this film has been checked against measurements. Against six measured amorphous oxides with Sn or Mg, HSE06's gaps were on average 31% too narrow, and HISS's and DD-PBE0's 12 and 15% off (root mean squares). What follows is of the same method in oxides of In, Ga and Zn alone. We found no measured thermodynamic level or formation energy of this defect in an amorphous film, so those and their trends with composition are unchecked. r²SCAN and HSE06 make H a shallow donor in crystalline ZnO, In₂O₃ and β-Ga₂O₃, as H or muonium is observed to be, while DD-PBE0 and HISS put its (+1/−1) level 0.3 eV under β-Ga₂O₃'s conduction edge. In dense amorphous InGaZnO₄ each method makes the lowest H⁺ stabler than the lowest H⁻ up to the conduction edge, in all eight cells, and in HSE06 no neutral atom was stable at any of 58 sites, as measured carriers and muons imply. A hydroxyl beside two trapped electrons, which was searched after that check, is stabler than the cell's lowest H⁺ at the edge in one of them in DD-PBE0 and HISS, and in none in r²SCAN or HSE06. With no bar set, H⁻'s filled level there (at the 50 or so sites where it stood out from the valence band) was on average 27% shallower in HSE06 than a measured state that grows with H but may be OH's, and 3 to 6% deeper in HISS and DD-PBE0. Five of hydrogen's harmonic wavenumbers in crystalline ZnO and In₂O₃ were 5.3% from measured ones in r²SCAN (root mean square, with the stretches' anharmonicity taken out), which just misses our bar of 5%. HSE06's gap of amorphous InGaZnO₄ is 21% under measured ones, and DD-PBE0's and HISS's are 8 to 9% over."], "members": [{"member": "In₂O₃, in cells of 150 atoms, cooled at 30 K/ps", "note": "Over 15 of 18 sites, with a standard error of about 0.15. At 14 of those 15 sites it rests on a form that is shallow in r²SCAN, with a filled level over the conduction edge or within 0.3 eV of it, and half or more of such forms ionised in a larger cell of an In–Ga–Zn oxide.", "r²SCAN": -0.26, "HSE06": -0.35, "DD-PBE0": -0.34, "HISS": -0.18, "HSE06, relaxed": -0.37}, {"member": "In:Sn = 9:1, in cells of 153 atoms, cooled at 30 K/ps", "note": "Over 18 of 18 sites, with a standard error of about 0.11. At 14 of those 18 sites it rests on a form that is shallow in r²SCAN, with a filled level over the conduction edge or within 0.3 eV of it, and half or more of such forms ionised in a larger cell of an In–Ga–Zn oxide.", "r²SCAN": -0.36, "HSE06": -0.44, "DD-PBE0": -0.43, "HISS": -0.27}, {"member": "In:Sn = 5:1, in cells of 155 atoms, cooled at 30 K/ps", "note": "Over 16 of 18 sites, with a standard error of about 0.12. At 14 of those 16 sites it rests on a form that is shallow in r²SCAN, with a filled level over the conduction edge or within 0.3 eV of it, and half or more of such forms ionised in a larger cell of an In–Ga–Zn oxide.", "r²SCAN": -0.59, "HSE06": -0.65, "DD-PBE0": -0.65, "HISS": -0.48, "HSE06, relaxed": -0.66}, {"member": "In:Sn = 1:1, in cells of 154 atoms, cooled at 30 K/ps", "note": "Over 10 of 12 sites, with a standard error of about 0.16. At 8 of those 10 sites it rests on a form that is shallow in r²SCAN, with a filled level over the conduction edge or within 0.3 eV of it, and half or more of such forms ionised in a larger cell of an In–Ga–Zn oxide.", "r²SCAN": -1.16, "HSE06": -1.22, "DD-PBE0": -1.21, "HISS": -1.06, "HSE06, relaxed": -1.2}, {"member": "SnO₂, in cells of 156 atoms, cooled at 30 K/ps", "note": "Over 13 of 18 sites, with a standard error of about 0.14. At 6 of those 13 sites it rests on a form that is shallow in r²SCAN, with a filled level over the conduction edge or within 0.3 eV of it, and half or more of such forms ionised in a larger cell of an In–Ga–Zn oxide.", "r²SCAN": -1.24, "HSE06": -1.3, "DD-PBE0": -1.28, "HISS": -1.16, "HSE06, relaxed": -1.31}], "agreement": {"margin": 0.23, "all methods": {"on_each_member's_sign": {"agree": 4, "disagree": 0, "too_close_to_tell": 1}, "on_each_pair's_order": {"agree": 7, "disagree": 0, "too_close_to_tell": 3}}, "HSE06 against r²SCAN": {"on_each_member's_sign": {"agree": 5, "disagree": 0}, "on_each_pair's_order": {"agree": 7, "disagree": 0, "too_close_to_tell": 3}, "mean_difference": -0.07, "mean_absolute_difference_as_percent_of_the_mean_size": 9.7, "mean_absolute_difference_in_changes_between_members_as_percent_of_their_mean_size": 2.9}, "DD-PBE0 against r²SCAN": {"on_each_member's_sign": {"agree": 5, "disagree": 0}, "on_each_pair's_order": {"agree": 7, "disagree": 0, "too_close_to_tell": 3}, "mean_difference": -0.06, "mean_absolute_difference_as_percent_of_the_mean_size": 8.3, "mean_absolute_difference_in_changes_between_members_as_percent_of_their_mean_size": 3.6}, "HISS against r²SCAN": {"on_each_member's_sign": {"agree": 4, "disagree": 0, "too_close_to_tell": 1}, "on_each_pair's_order": {"agree": 7, "disagree": 0, "too_close_to_tell": 3}, "mean_difference": 0.092, "mean_absolute_difference_as_percent_of_the_mean_size": 12.7, "mean_absolute_difference_in_changes_between_members_as_percent_of_their_mean_size": 2.9}, "HSE06, relaxed against r²SCAN": {"on_each_member's_sign": {"agree": 4, "disagree": 0}, "on_each_pair's_order": {"agree": 5, "disagree": 0, "too_close_to_tell": 1}, "mean_difference": -0.0725, "mean_absolute_difference_as_percent_of_the_mean_size": 8.9, "mean_absolute_difference_in_changes_between_members_as_percent_of_their_mean_size": 6.0}}}, {"quantity": "the mean over sites of the barrier of the lowest hop found at charge +1 (the proton moves to another O), in eV", "methods_and_checks": ["Plane-wave PAW DFT, in periodic amorphous cells of 52 to 72 metal atoms that a learned potential quenched and r²SCAN relaxed. r²SCAN found the structures, and the hybrids are single points there. DD-PBE0 has 1/ε∞ of exact exchange, and HISS is a double range-separated hybrid. \"HSE06, relaxed\" is no single point, but has each structure converged again in HSE06. At each charge DFT relaxed starting structures about the site, and for a full shell that stayed there a learned potential proposed more. The lowest form at the site was taken, which needn't be the lowest in the cell. Where hops were searched, it then settled, step by step, into any lower minimum that it reaches with its electrons kept, either over less than 0.2 eV or, if that minimum is no hop away, by a way no higher than its lowest hop. Values are for the settled form unless they say otherwise. H was searched throughout one sphere, of radius 3.5 Å about an O, so its forms lie at different places. At +1 it's a hydroxyl. At −1 it was searched as H⁻ on metal, and separately as a hydroxyl beside two electrons that metals trap within 4.2 Å of the H, and a level takes the lower of those in each method unless it says otherwise. That second search mostly began by drawing two metals together as the O between them made way, or by making room for a lone pair on any Sn, Sb or Ge. It had no learned potential, hops or settling, so how fast its form arises is unknown, and charge 0 wasn't started from it. A hop moves an O or H by over 1.5 Å to another site, or changes what an H is bonded to. It keeps any trapped electrons at every minimum and saddle on its way, and in r²SCAN has a barrier back of at least 0.15 eV. Its barrier is r²SCAN's highest saddle over the start, with no zero-point energy or correction for images. Where it has several, those within 0.1 eV of that one were tested too, and some lower ones, as where its prefactor is large. Its rate adds the waiting time over any of them that lengthens the wait by a quarter or more in some method. An untested one may still be the slowest. A rate is along that one way, and counts no time in any minimum but the start. A hop's end may fall further. A single hop may be undone, so these aren't the activation energies of diffusion. A hop is a site's lowest of its sort in r²SCAN, even where the defect would sooner ionise. A site has no value where none of that sort was converged, and may have none where its search suggests a lower one, so those that have one needn't be typical. Nor has it one in a method in which the hop is shallow, with a filled level at its start or a counted saddle over the conduction edge or within 0.3 eV of it. Two sites of a cell that give the same values, as where they lead to one form, count once. The methods share their sites, so they can agree on a difference that is only the sites' scatter, and the margin is only about one standard error of a difference. A random sample of defects was repeated, across some tens of amorphous oxides of In or Sn with various other cations. Against the RPA at the same structures, 227 barriers differed by 14% of their mean in r²SCAN, 8% in HSE06, 7% in DD-PBE0 and 18% in HISS (root mean squares). On average r²SCAN's were 7% lower, and HISS's 7% higher. The following tests are of the same methods in amorphous In–Ga–Zn oxides, and not in this film. Converged again in cells eight times as large, in r²SCAN at the lower cutoff, 61 barriers moved by 0.10 eV (root mean square; 12% of their mean), and most where the defect rearranges the film widely. Nine more had saddles whose filled level lay over r²SCAN's conduction edge or within 0.3 eV of it, and at least four of those ionised. Even with their electrons kept at the defect, the nine fell by 25% on average (17% in HSE06 at those structures), and two by over 75%. Nothing that this method gives for defects in this film has been checked against measurements. Against six measured amorphous oxides with Sn or Mg, HSE06's gaps were on average 31% too narrow, and HISS's and DD-PBE0's 12 and 15% off (root mean squares). What follows is of the same method in oxides of In, Ga and Zn alone. We found no measurement of single hops in a film, or of H⁻'s, so only H⁺'s long-range diffusion was tested. For H⁺ in crystalline In₂O₃, HSE06's diffusivity at 450 °C was 6 times the measured one, within our bar of 30 times, but its activation energy was 44% (0.21 eV) too high, which misses our bar of 25%. In amorphous InGaZnO₄, HSE06's diffusivity (a geometric mean of eight cells) was off from four measured ones by a factor of 12 (from the logarithms' root mean square), within the bar of 30, being about 12 times too low at 100 °C and 19 times too high at 400. Its activation energy was 54% (0.44 eV) over the slope through those four, which misses the bar of 25%, and the other methods' were 46 to 68% over. The search was widened after the first comparison, in which HSE06 had a factor of 14 and 61%. The four are from one study, by way of a later paper's figure, of films rich in H whose ratio we took to be 1:1:1, and don't lie on one line: deuterium's slope up to 200 °C is 0.89 eV, and H's from 300 °C is 1.29. In crystalline ZnO, where we set no bar as measured slopes disagree, HSE06's diffusivity at 300 °C was about 85 times two measured ones, which traps may lower. Models of films' anneals and transistors' drift that were built on like calculations have missed their tests against measurements."], "members": [{"member": "In₂O₃, in cells of 150 atoms, cooled at 30 K/ps", "note": "Over 17 of 18 sites, with a standard error of about 0.06.", "r²SCAN": 0.73, "HSE06": 0.75, "DD-PBE0": 0.75, "HISS": 0.82, "HSE06, relaxed": 0.76}, {"member": "In:Sn = 9:1, in cells of 153 atoms, cooled at 30 K/ps", "note": "Over 15 of 18 sites, with a standard error of about 0.05.", "r²SCAN": 0.55, "HSE06": 0.56, "DD-PBE0": 0.56, "HISS": 0.59, "HSE06, relaxed": 0.56}, {"member": "In:Sn = 5:1, in cells of 155 atoms, cooled at 30 K/ps", "note": "Over 14 of 18 sites, with a standard error of about 0.05.", "r²SCAN": 0.6, "HSE06": 0.63, "DD-PBE0": 0.63, "HISS": 0.69, "HSE06, relaxed": 0.63}, {"member": "In:Sn = 1:1, in cells of 154 atoms, cooled at 30 K/ps", "note": "Over 9 of 12 sites, with a standard error of about 0.12.", "r²SCAN": 0.7, "HSE06": 0.73, "DD-PBE0": 0.73, "HISS": 0.79, "HSE06, relaxed": 0.74}, {"member": "SnO₂, in cells of 156 atoms, cooled at 30 K/ps", "note": "Over 13 of 18 sites, with a standard error of about 0.08.", "r²SCAN": 0.5, "HSE06": 0.54, "DD-PBE0": 0.55, "HISS": 0.62, "HSE06, relaxed": 0.54}], "agreement": {"margin": 0.17, "all methods": {"on_each_member's_sign": {"agree": 5, "disagree": 0}, "on_each_pair's_order": {"agree": 2, "disagree": 0, "too_close_to_tell": 8}}, "HSE06 against r²SCAN": {"on_each_member's_sign": {"agree": 5, "disagree": 0}, "on_each_pair's_order": {"agree": 3, "disagree": 0, "too_close_to_tell": 7}, "mean_difference": 0.026, "mean_absolute_difference_as_percent_of_the_mean_size": 4.2, "mean_absolute_difference_in_changes_between_members_as_percent_of_their_mean_size": null}, "DD-PBE0 against r²SCAN": {"on_each_member's_sign": {"agree": 5, "disagree": 0}, "on_each_pair's_order": {"agree": 3, "disagree": 0, "too_close_to_tell": 7}, "mean_difference": 0.028, "mean_absolute_difference_as_percent_of_the_mean_size": 4.5, "mean_absolute_difference_in_changes_between_members_as_percent_of_their_mean_size": null}, "HISS against r²SCAN": {"on_each_member's_sign": {"agree": 5, "disagree": 0}, "on_each_pair's_order": {"agree": 2, "disagree": 0, "too_close_to_tell": 8}, "mean_difference": 0.086, "mean_absolute_difference_as_percent_of_the_mean_size": 14.0, "mean_absolute_difference_in_changes_between_members_as_percent_of_their_mean_size": null}, "HSE06, relaxed against r²SCAN": {"on_each_member's_sign": {"agree": 5, "disagree": 0}, "on_each_pair's_order": {"agree": 3, "disagree": 0, "too_close_to_tell": 7}, "mean_difference": 0.03, "mean_absolute_difference_as_percent_of_the_mean_size": 4.9, "mean_absolute_difference_in_changes_between_members_as_percent_of_their_mean_size": null}}}, {"quantity": "the mean over sites of log10 of the rate per second of the lowest hop found at charge +1 (the proton moves to another O), at 400 °C", "methods_and_checks": ["Plane-wave PAW DFT, in periodic amorphous cells of 52 to 72 metal atoms that a learned potential quenched and r²SCAN relaxed. r²SCAN found the structures, and the hybrids are single points there. DD-PBE0 has 1/ε∞ of exact exchange, and HISS is a double range-separated hybrid. \"HSE06, relaxed\" is no single point, but has each structure converged again in HSE06. At each charge DFT relaxed starting structures about the site, and for a full shell that stayed there a learned potential proposed more. The lowest form at the site was taken, which needn't be the lowest in the cell. Where hops were searched, it then settled, step by step, into any lower minimum that it reaches with its electrons kept, either over less than 0.2 eV or, if that minimum is no hop away, by a way no higher than its lowest hop. Values are for the settled form unless they say otherwise. H was searched throughout one sphere, of radius 3.5 Å about an O, so its forms lie at different places. At +1 it's a hydroxyl. At −1 it was searched as H⁻ on metal, and separately as a hydroxyl beside two electrons that metals trap within 4.2 Å of the H, and a level takes the lower of those in each method unless it says otherwise. That second search mostly began by drawing two metals together as the O between them made way, or by making room for a lone pair on any Sn, Sb or Ge. It had no learned potential, hops or settling, so how fast its form arises is unknown, and charge 0 wasn't started from it. A hop moves an O or H by over 1.5 Å to another site, or changes what an H is bonded to. It keeps any trapped electrons at every minimum and saddle on its way, and in r²SCAN has a barrier back of at least 0.15 eV. Its barrier is r²SCAN's highest saddle over the start, with no zero-point energy or correction for images. Where it has several, those within 0.1 eV of that one were tested too, and some lower ones, as where its prefactor is large. Its rate adds the waiting time over any of them that lengthens the wait by a quarter or more in some method. An untested one may still be the slowest. A rate is along that one way, and counts no time in any minimum but the start. A hop's end may fall further. A single hop may be undone, so these aren't the activation energies of diffusion. A hop is a site's lowest of its sort in r²SCAN, even where the defect would sooner ionise. A site has no value where none of that sort was converged, and may have none where its search suggests a lower one, so those that have one needn't be typical. Nor has it one in a method in which the hop is shallow, with a filled level at its start or a counted saddle over the conduction edge or within 0.3 eV of it. Rates are from harmonic transition-state theory with quantum modes and no thermal expansion, times Skodje and Truhlar's tunnelling factor for a parabolic barrier. A prefactor is one saddle's rate divided by exp(−barrier/kT), so it includes the zero-point energy, which the barrier leaves out. Every method's rate has r²SCAN's prefactor, in which any other mode within 15 cm⁻¹ of zero counts as 15. Two sites of a cell that give the same values, as where they lead to one form, count once. The methods share their sites, so they can agree on a difference that is only the sites' scatter, and the margin is only about one standard error of a difference. A random sample of defects was repeated, across some tens of amorphous oxides of In or Sn with various other cations. Against the RPA at the same structures, 227 barriers differed by 14% of their mean in r²SCAN, 8% in HSE06, 7% in DD-PBE0 and 18% in HISS (root mean squares). On average r²SCAN's were 7% lower, and HISS's 7% higher. The following tests are of the same methods in amorphous In–Ga–Zn oxides, and not in this film. Converged again in cells eight times as large, in r²SCAN at the lower cutoff, 61 barriers moved by 0.10 eV (root mean square; 12% of their mean), and most where the defect rearranges the film widely. Nine more had saddles whose filled level lay over r²SCAN's conduction edge or within 0.3 eV of it, and at least four of those ionised. Even with their electrons kept at the defect, the nine fell by 25% on average (17% in HSE06 at those structures), and two by over 75%. Nothing that this method gives for defects in this film has been checked against measurements. Against six measured amorphous oxides with Sn or Mg, HSE06's gaps were on average 31% too narrow, and HISS's and DD-PBE0's 12 and 15% off (root mean squares). What follows is of the same method in oxides of In, Ga and Zn alone. We found no measurement of single hops in a film, or of H⁻'s, so only H⁺'s long-range diffusion was tested. For H⁺ in crystalline In₂O₃, HSE06's diffusivity at 450 °C was 6 times the measured one, within our bar of 30 times, but its activation energy was 44% (0.21 eV) too high, which misses our bar of 25%. In amorphous InGaZnO₄, HSE06's diffusivity (a geometric mean of eight cells) was off from four measured ones by a factor of 12 (from the logarithms' root mean square), within the bar of 30, being about 12 times too low at 100 °C and 19 times too high at 400. Its activation energy was 54% (0.44 eV) over the slope through those four, which misses the bar of 25%, and the other methods' were 46 to 68% over. The search was widened after the first comparison, in which HSE06 had a factor of 14 and 61%. The four are from one study, by way of a later paper's figure, of films rich in H whose ratio we took to be 1:1:1, and don't lie on one line: deuterium's slope up to 200 °C is 0.89 eV, and H's from 300 °C is 1.29. In crystalline ZnO, where we set no bar as measured slopes disagree, HSE06's diffusivity at 300 °C was about 85 times two measured ones, which traps may lower. Models of films' anneals and transistors' drift that were built on like calculations have missed their tests against measurements."], "members": [{"member": "In₂O₃, in cells of 150 atoms, cooled at 30 K/ps", "note": "Over 17 of 18 sites, with a standard error of about 0.45.", "r²SCAN": 8.3, "HSE06": 8.1, "DD-PBE0": 8.1, "HISS": 7.6, "HSE06, relaxed": 8.1}, {"member": "In:Sn = 9:1, in cells of 153 atoms, cooled at 30 K/ps", "note": "Over 15 of 18 sites, with a standard error of about 0.38.", "r²SCAN": 9.4, "HSE06": 9.3, "DD-PBE0": 9.3, "HISS": 9.1, "HSE06, relaxed": 9.3}, {"member": "In:Sn = 5:1, in cells of 155 atoms, cooled at 30 K/ps", "note": "Over 14 of 18 sites, with a standard error of about 0.38.", "r²SCAN": 9.0, "HSE06": 8.8, "DD-PBE0": 8.8, "HISS": 8.3, "HSE06, relaxed": 8.8}, {"member": "In:Sn = 1:1, in cells of 154 atoms, cooled at 30 K/ps", "note": "Over 9 of 12 sites, with a standard error of about 0.81.", "r²SCAN": 8.5, "HSE06": 8.2, "DD-PBE0": 8.2, "HISS": 7.7, "HSE06, relaxed": 8.1}, {"member": "SnO₂, in cells of 156 atoms, cooled at 30 K/ps", "note": "Over 13 of 18 sites, with a standard error of about 0.59.", "r²SCAN": 9.4, "HSE06": 9.1, "DD-PBE0": 9.1, "HISS": 8.6, "HSE06, relaxed": 9.1}], "agreement": {"margin": 1.14, "all methods": {"on_each_member's_sign": {"agree": 5, "disagree": 0}, "on_each_pair's_order": {"agree": 0, "disagree": 0, "too_close_to_tell": 10}}, "HSE06 against r²SCAN": {"on_each_member's_sign": {"agree": 5, "disagree": 0}, "on_each_pair's_order": {"agree": 0, "disagree": 0, "too_close_to_tell": 10}, "mean_difference": -0.22, "mean_absolute_difference_as_percent_of_the_mean_size": 2.5, "mean_absolute_difference_in_changes_between_members_as_percent_of_their_mean_size": null}, "DD-PBE0 against r²SCAN": {"on_each_member's_sign": {"agree": 5, "disagree": 0}, "on_each_pair's_order": {"agree": 0, "disagree": 0, "too_close_to_tell": 10}, "mean_difference": -0.22, "mean_absolute_difference_as_percent_of_the_mean_size": 2.5, "mean_absolute_difference_in_changes_between_members_as_percent_of_their_mean_size": null}, "HISS against r²SCAN": {"on_each_member's_sign": {"agree": 5, "disagree": 0}, "on_each_pair's_order": {"agree": 0, "disagree": 0, "too_close_to_tell": 10}, "mean_difference": -0.66, "mean_absolute_difference_as_percent_of_the_mean_size": 7.4, "mean_absolute_difference_in_changes_between_members_as_percent_of_their_mean_size": null}, "HSE06, relaxed against r²SCAN": {"on_each_member's_sign": {"agree": 5, "disagree": 0}, "on_each_pair's_order": {"agree": 0, "disagree": 0, "too_close_to_tell": 10}, "mean_difference": -0.24, "mean_absolute_difference_as_percent_of_the_mean_size": 2.7, "mean_absolute_difference_in_changes_between_members_as_percent_of_their_mean_size": null}}}, {"quantity": "the mean over sites of the barrier of the lowest hop found at charge −1 (H moves among the metals), in eV", "methods_and_checks": ["Plane-wave PAW DFT, in periodic amorphous cells of 52 to 72 metal atoms that a learned potential quenched and r²SCAN relaxed. r²SCAN found the structures, and the hybrids are single points there. DD-PBE0 has 1/ε∞ of exact exchange, and HISS is a double range-separated hybrid. \"HSE06, relaxed\" is no single point, but has each structure converged again in HSE06. At each charge DFT relaxed starting structures about the site, and for a full shell that stayed there a learned potential proposed more. The lowest form at the site was taken, which needn't be the lowest in the cell. Where hops were searched, it then settled, step by step, into any lower minimum that it reaches with its electrons kept, either over less than 0.2 eV or, if that minimum is no hop away, by a way no higher than its lowest hop. Values are for the settled form unless they say otherwise. H was searched throughout one sphere, of radius 3.5 Å about an O, so its forms lie at different places. At +1 it's a hydroxyl. At −1 it was searched as H⁻ on metal, and separately as a hydroxyl beside two electrons that metals trap within 4.2 Å of the H, and a level takes the lower of those in each method unless it says otherwise. That second search mostly began by drawing two metals together as the O between them made way, or by making room for a lone pair on any Sn, Sb or Ge. It had no learned potential, hops or settling, so how fast its form arises is unknown, and charge 0 wasn't started from it. A hop moves an O or H by over 1.5 Å to another site, or changes what an H is bonded to. It keeps any trapped electrons at every minimum and saddle on its way, and in r²SCAN has a barrier back of at least 0.15 eV. Its barrier is r²SCAN's highest saddle over the start, with no zero-point energy or correction for images. Where it has several, those within 0.1 eV of that one were tested too, and some lower ones, as where its prefactor is large. Its rate adds the waiting time over any of them that lengthens the wait by a quarter or more in some method. An untested one may still be the slowest. A rate is along that one way, and counts no time in any minimum but the start. A hop's end may fall further. A single hop may be undone, so these aren't the activation energies of diffusion. A hop is a site's lowest of its sort in r²SCAN, even where the defect would sooner ionise. A site has no value where none of that sort was converged, and may have none where its search suggests a lower one, so those that have one needn't be typical. Nor has it one in a method in which the hop is shallow, with a filled level at its start or a counted saddle over the conduction edge or within 0.3 eV of it. Two sites of a cell that give the same values, as where they lead to one form, count once. The methods share their sites, so they can agree on a difference that is only the sites' scatter, and the margin is only about one standard error of a difference. A random sample of defects was repeated, across some tens of amorphous oxides of In or Sn with various other cations. Against the RPA at the same structures, 227 barriers differed by 14% of their mean in r²SCAN, 8% in HSE06, 7% in DD-PBE0 and 18% in HISS (root mean squares). On average r²SCAN's were 7% lower, and HISS's 7% higher. The following tests are of the same methods in amorphous In–Ga–Zn oxides, and not in this film. Converged again in cells eight times as large, in r²SCAN at the lower cutoff, 61 barriers moved by 0.10 eV (root mean square; 12% of their mean), and most where the defect rearranges the film widely. Nine more had saddles whose filled level lay over r²SCAN's conduction edge or within 0.3 eV of it, and at least four of those ionised. Even with their electrons kept at the defect, the nine fell by 25% on average (17% in HSE06 at those structures), and two by over 75%. Nothing that this method gives for defects in this film has been checked against measurements. Against six measured amorphous oxides with Sn or Mg, HSE06's gaps were on average 31% too narrow, and HISS's and DD-PBE0's 12 and 15% off (root mean squares). What follows is of the same method in oxides of In, Ga and Zn alone. We found no measurement of single hops in a film, or of H⁻'s, so only H⁺'s long-range diffusion was tested. For H⁺ in crystalline In₂O₃, HSE06's diffusivity at 450 °C was 6 times the measured one, within our bar of 30 times, but its activation energy was 44% (0.21 eV) too high, which misses our bar of 25%. In amorphous InGaZnO₄, HSE06's diffusivity (a geometric mean of eight cells) was off from four measured ones by a factor of 12 (from the logarithms' root mean square), within the bar of 30, being about 12 times too low at 100 °C and 19 times too high at 400. Its activation energy was 54% (0.44 eV) over the slope through those four, which misses the bar of 25%, and the other methods' were 46 to 68% over. The search was widened after the first comparison, in which HSE06 had a factor of 14 and 61%. The four are from one study, by way of a later paper's figure, of films rich in H whose ratio we took to be 1:1:1, and don't lie on one line: deuterium's slope up to 200 °C is 0.89 eV, and H's from 300 °C is 1.29. In crystalline ZnO, where we set no bar as measured slopes disagree, HSE06's diffusivity at 300 °C was about 85 times two measured ones, which traps may lower. Models of films' anneals and transistors' drift that were built on like calculations have missed their tests against measurements."], "members": [{"member": "In₂O₃, in cells of 150 atoms, cooled at 30 K/ps", "note": "Over 15 of 18 sites, with a standard error of about 0.08. In r²SCAN the defect would probably ionise first at 9 of them, and the hop is shallow at 9 of them, where a larger cell would probably lower its barrier.", "HSE06": 0.81, "DD-PBE0": 0.81, "HISS": 0.86, "HSE06, relaxed": 0.8}, {"member": "In:Sn = 9:1, in cells of 153 atoms, cooled at 30 K/ps", "note": "Over 13 of 18 sites, with a standard error of about 0.08. In r²SCAN the defect would probably ionise first at 5 of them, and the hop is shallow at 5 of them, where a larger cell would probably lower its barrier.", "HSE06": 0.74, "DD-PBE0": 0.74, "HISS": 0.78}, {"member": "In:Sn = 5:1, in cells of 155 atoms, cooled at 30 K/ps", "note": "Over 15 of 18 sites, with a standard error of about 0.12. In r²SCAN the defect would probably ionise first at 9 of them, and the hop is shallow at 5 of them, where a larger cell would probably lower its barrier.", "HSE06": 0.83, "DD-PBE0": 0.83, "HISS": 0.94, "HSE06, relaxed": 0.82}, {"member": "In:Sn = 1:1, in cells of 154 atoms, cooled at 30 K/ps", "note": "Over 8 of 12 sites, with a standard error of about 0.12. In r²SCAN the defect would probably ionise first at 4 of them, and the hop is shallow at 3 of them, where a larger cell would probably lower its barrier.", "HSE06": 0.82, "DD-PBE0": 0.82, "HISS": 0.89, "HSE06, relaxed": 0.82}, {"member": "SnO₂, in cells of 156 atoms, cooled at 30 K/ps", "note": "Over 6 of 18 sites, with a standard error of about 0.30. In r²SCAN the defect would probably ionise first at 3 of them.", "r²SCAN": 0.79, "HSE06": 0.8, "DD-PBE0": 0.81, "HISS": 0.89, "HSE06, relaxed": 0.81}], "agreement": {"margin": 0.43, "all methods": {"on_each_member's_sign": {"agree": 5, "disagree": 0}, "on_each_pair's_order": {"agree": 0, "disagree": 0, "too_close_to_tell": 10}}, "DD-PBE0 against HSE06": {"on_each_member's_sign": {"agree": 5, "disagree": 0}, "on_each_pair's_order": {"agree": 0, "disagree": 0, "too_close_to_tell": 10}, "mean_difference": 0.002, "mean_absolute_difference_as_percent_of_the_mean_size": 0.3, "mean_absolute_difference_in_changes_between_members_as_percent_of_their_mean_size": null}, "HISS against HSE06": {"on_each_member's_sign": {"agree": 5, "disagree": 0}, "on_each_pair's_order": {"agree": 0, "disagree": 0, "too_close_to_tell": 10}, "mean_difference": 0.072, "mean_absolute_difference_as_percent_of_the_mean_size": 9.0, "mean_absolute_difference_in_changes_between_members_as_percent_of_their_mean_size": null}, "HSE06, relaxed against HSE06": {"on_each_member's_sign": {"agree": 4, "disagree": 0}, "on_each_pair's_order": {"agree": 0, "disagree": 0, "too_close_to_tell": 6}, "mean_difference": -0.0025, "mean_absolute_difference_as_percent_of_the_mean_size": 0.9, "mean_absolute_difference_in_changes_between_members_as_percent_of_their_mean_size": null}}}, {"quantity": "the mean over sites of log10 of the rate per second of the lowest hop found at charge −1 (H moves among the metals), at 400 °C", "methods_and_checks": ["Plane-wave PAW DFT, in periodic amorphous cells of 52 to 72 metal atoms that a learned potential quenched and r²SCAN relaxed. r²SCAN found the structures, and the hybrids are single points there. DD-PBE0 has 1/ε∞ of exact exchange, and HISS is a double range-separated hybrid. \"HSE06, relaxed\" is no single point, but has each structure converged again in HSE06. At each charge DFT relaxed starting structures about the site, and for a full shell that stayed there a learned potential proposed more. The lowest form at the site was taken, which needn't be the lowest in the cell. Where hops were searched, it then settled, step by step, into any lower minimum that it reaches with its electrons kept, either over less than 0.2 eV or, if that minimum is no hop away, by a way no higher than its lowest hop. Values are for the settled form unless they say otherwise. H was searched throughout one sphere, of radius 3.5 Å about an O, so its forms lie at different places. At +1 it's a hydroxyl. At −1 it was searched as H⁻ on metal, and separately as a hydroxyl beside two electrons that metals trap within 4.2 Å of the H, and a level takes the lower of those in each method unless it says otherwise. That second search mostly began by drawing two metals together as the O between them made way, or by making room for a lone pair on any Sn, Sb or Ge. It had no learned potential, hops or settling, so how fast its form arises is unknown, and charge 0 wasn't started from it. A hop moves an O or H by over 1.5 Å to another site, or changes what an H is bonded to. It keeps any trapped electrons at every minimum and saddle on its way, and in r²SCAN has a barrier back of at least 0.15 eV. Its barrier is r²SCAN's highest saddle over the start, with no zero-point energy or correction for images. Where it has several, those within 0.1 eV of that one were tested too, and some lower ones, as where its prefactor is large. Its rate adds the waiting time over any of them that lengthens the wait by a quarter or more in some method. An untested one may still be the slowest. A rate is along that one way, and counts no time in any minimum but the start. A hop's end may fall further. A single hop may be undone, so these aren't the activation energies of diffusion. A hop is a site's lowest of its sort in r²SCAN, even where the defect would sooner ionise. A site has no value where none of that sort was converged, and may have none where its search suggests a lower one, so those that have one needn't be typical. Nor has it one in a method in which the hop is shallow, with a filled level at its start or a counted saddle over the conduction edge or within 0.3 eV of it. Rates are from harmonic transition-state theory with quantum modes and no thermal expansion, times Skodje and Truhlar's tunnelling factor for a parabolic barrier. A prefactor is one saddle's rate divided by exp(−barrier/kT), so it includes the zero-point energy, which the barrier leaves out. Every method's rate has r²SCAN's prefactor, in which any other mode within 15 cm⁻¹ of zero counts as 15. Two sites of a cell that give the same values, as where they lead to one form, count once. The methods share their sites, so they can agree on a difference that is only the sites' scatter, and the margin is only about one standard error of a difference. A random sample of defects was repeated, across some tens of amorphous oxides of In or Sn with various other cations. Against the RPA at the same structures, 227 barriers differed by 14% of their mean in r²SCAN, 8% in HSE06, 7% in DD-PBE0 and 18% in HISS (root mean squares). On average r²SCAN's were 7% lower, and HISS's 7% higher. The following tests are of the same methods in amorphous In–Ga–Zn oxides, and not in this film. Converged again in cells eight times as large, in r²SCAN at the lower cutoff, 61 barriers moved by 0.10 eV (root mean square; 12% of their mean), and most where the defect rearranges the film widely. Nine more had saddles whose filled level lay over r²SCAN's conduction edge or within 0.3 eV of it, and at least four of those ionised. Even with their electrons kept at the defect, the nine fell by 25% on average (17% in HSE06 at those structures), and two by over 75%. Nothing that this method gives for defects in this film has been checked against measurements. Against six measured amorphous oxides with Sn or Mg, HSE06's gaps were on average 31% too narrow, and HISS's and DD-PBE0's 12 and 15% off (root mean squares). What follows is of the same method in oxides of In, Ga and Zn alone. We found no measurement of single hops in a film, or of H⁻'s, so only H⁺'s long-range diffusion was tested. For H⁺ in crystalline In₂O₃, HSE06's diffusivity at 450 °C was 6 times the measured one, within our bar of 30 times, but its activation energy was 44% (0.21 eV) too high, which misses our bar of 25%. In amorphous InGaZnO₄, HSE06's diffusivity (a geometric mean of eight cells) was off from four measured ones by a factor of 12 (from the logarithms' root mean square), within the bar of 30, being about 12 times too low at 100 °C and 19 times too high at 400. Its activation energy was 54% (0.44 eV) over the slope through those four, which misses the bar of 25%, and the other methods' were 46 to 68% over. The search was widened after the first comparison, in which HSE06 had a factor of 14 and 61%. The four are from one study, by way of a later paper's figure, of films rich in H whose ratio we took to be 1:1:1, and don't lie on one line: deuterium's slope up to 200 °C is 0.89 eV, and H's from 300 °C is 1.29. In crystalline ZnO, where we set no bar as measured slopes disagree, HSE06's diffusivity at 300 °C was about 85 times two measured ones, which traps may lower. Models of films' anneals and transistors' drift that were built on like calculations have missed their tests against measurements."], "members": [{"member": "In₂O₃, in cells of 150 atoms, cooled at 30 K/ps", "note": "Over 15 of 18 sites, with a standard error of about 0.58. In r²SCAN the defect would probably ionise first at 9 of them, and the hop is shallow at 9 of them, where a larger cell would probably lower its barrier.", "HSE06": 7.3, "DD-PBE0": 7.3, "HISS": 6.8, "HSE06, relaxed": 7.3}, {"member": "In:Sn = 9:1, in cells of 153 atoms, cooled at 30 K/ps", "note": "Over 13 of 18 sites, with a standard error of about 0.48. In r²SCAN the defect would probably ionise first at 5 of them, and the hop is shallow at 5 of them, where a larger cell would probably lower its barrier.", "HSE06": 7.4, "DD-PBE0": 7.3, "HISS": 7.1}, {"member": "In:Sn = 5:1, in cells of 155 atoms, cooled at 30 K/ps", "note": "Over 14 of 18 sites, with a standard error of about 0.85. In r²SCAN the defect would probably ionise first at 9 of them, and the hop is shallow at 5 of them, where a larger cell would probably lower its barrier.", "HSE06": 7.4, "DD-PBE0": 7.4, "HISS": 6.6, "HSE06, relaxed": 7.4}, {"member": "In:Sn = 1:1, in cells of 154 atoms, cooled at 30 K/ps", "note": "Over 8 of 12 sites, with a standard error of about 0.98. In r²SCAN the defect would probably ionise first at 4 of them, and the hop is shallow at 3 of them, where a larger cell would probably lower its barrier.", "HSE06": 7.2, "DD-PBE0": 7.2, "HISS": 6.6, "HSE06, relaxed": 7.2}, {"member": "SnO₂, in cells of 156 atoms, cooled at 30 K/ps", "note": "Over 6 of 18 sites, with a standard error of about 2.15. In r²SCAN the defect would probably ionise first at 3 of them.", "r²SCAN": 6.8, "HSE06": 6.8, "DD-PBE0": 6.7, "HISS": 6.1, "HSE06, relaxed": 6.7}], "agreement": {"margin": 3.04, "all methods": {"on_each_member's_sign": {"agree": 5, "disagree": 0}, "on_each_pair's_order": {"agree": 0, "disagree": 0, "too_close_to_tell": 10}}, "DD-PBE0 against HSE06": {"on_each_member's_sign": {"agree": 5, "disagree": 0}, "on_each_pair's_order": {"agree": 0, "disagree": 0, "too_close_to_tell": 10}, "mean_difference": -0.04, "mean_absolute_difference_as_percent_of_the_mean_size": 0.6, "mean_absolute_difference_in_changes_between_members_as_percent_of_their_mean_size": null}, "HISS against HSE06": {"on_each_member's_sign": {"agree": 5, "disagree": 0}, "on_each_pair's_order": {"agree": 0, "disagree": 0, "too_close_to_tell": 10}, "mean_difference": -0.58, "mean_absolute_difference_as_percent_of_the_mean_size": 8.0, "mean_absolute_difference_in_changes_between_members_as_percent_of_their_mean_size": null}, "HSE06, relaxed against HSE06": {"on_each_member's_sign": {"agree": 4, "disagree": 0}, "on_each_pair's_order": {"agree": 0, "disagree": 0, "too_close_to_tell": 6}, "mean_difference": -0.025, "mean_absolute_difference_as_percent_of_the_mean_size": 0.3, "mean_absolute_difference_in_changes_between_members_as_percent_of_their_mean_size": null}}}]}